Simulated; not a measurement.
{"material": "As in Ti at 900 K", "family": "solutes at the grain boundaries of liners, plugs and other chip metals", "design": {"metal": "Ti", "solute": "As", "kelvin": 900}, "subject": "A solute's segregation to high-angle grain boundaries of a metal", "method": "The DFT code: r²SCAN with PAW at 420 eV and Gaussian smearing of 0.2 eV, extrapolated to none, with spin where the host is Co, and a starting spin on solutes that may keep one. One solute lies in a crystal of 96 to 128 atoms, or at one of three high-angle boundaries in a periodic bicrystal of 80 to 112. The learned potential PET-OMat (or PET-MAD, for Ti, and for O and F in Co, Mo and W) picks up to four sites at each, and DFT relaxes them. The boundaries' widths, the harmonic vibrations and the thermal expansion come from such a potential. White and Coghlan's isotherm combines the sites. Each energy is corrected, from DFT's stress, for the strain that the cell would release if the grain could swell or the boundary widen. The boundary's stiffness is the potential's.", "check_against_measurements": {"summary": "No usable free energy of one solute was found measured in any of these metals, so the checks are on others. On fourteen pairs in Cu, Ni, Al, Pt and Nb, the change between two solutes was 0.28 eV off, against 0.46 for predicting no change, and on ten in Fe it was 0.55 against 0.35, mostly since P and S were 1.1 and 0.7 eV too strong, with nearly every large change in the right direction. The measured values were about 0.6 of ours, so the error grows with the strength. Four pairs in hcp metals were checked, which is too few for a verdict. Ca and Y in Mg (−0.37 and −0.25 eV) were near the −0.32 and −0.27 that we derived from single boundaries' profiles (Mouhib 2024, whose own value from the peak is about −0.16, and Robson 2016). Co and Cr in Zr were too strong by 1.2 and 0.5 eV, against tracer diffusion's −0.07 and 0 (Corvalán Moya 2007), and the cause is unchecked. In an as-grown Ru film, which needn't be at equilibrium, one impurity that segregates in our calculation wasn't enriched at the boundaries (Wang and co-workers). Nothing checks the deepest site or the added volume, and the clean boundaries' energies, which the reports print, failed a check against hot metals, by threefold in W and Mo.", "properties": {"free energy of segregation to the boundaries": {"bar": "unchecked", "least_change_taken_as_resolved": "0.7 eV"}}, "failed": {"a clean boundary's energy": "an error in a change of 0.60 in the logarithm, against a bar of 0.30 and 0.50 for predicting no change"}}, "limits": "Three ordered boundaries stand for a polycrystal's. The sites fill independently, so solutes neither attract nor repel one another, beyond their own images 5 to 10 Å away. Whether the solute would dissolve or precipitate isn't tested. A site is set aside if the boundary rebuilds around it and stays so without the solute. In the small cell one grain can slide about 1 Å towards a solute. Such sites are kept, and their number is rough. A solute with no preference comes out near −0.05 eV, since the sites that are counted can make several monolayers. The boundaries in Ti, hcp Co and Au include twins or other boundaries of low energy, since some that are more general rebuild in the potential. r²SCAN in the DFT code gives hcp Co a fault of −75 mJ/m², against a measured 27 (Korner 1983), and magnetises Pd, which is held nonmagnetic here. The causes are unchecked. A solute with spin starts from one state in each cell, and no lower one is sought. In test cells of non-magnetic metals, of which only Cu's had a grain boundary, other starts lowered none by more than 0.13 eV, except Co in Au (0.7 eV). At the twist boundaries of Ti and hcp Co, the k-mesh lacks some of the cell's symmetry along its long axis, which the DFT code may warn of. The effect wasn't measured.", "values": [{"property": "volume that one dissolved atom adds", "value": -5.699, "unit": "Å³"}, {"property": "free energy of segregation to the boundaries", "value": -0.422, "unit": "eV"}, {"property": "segregation energy at the deepest site that was calculated", "value": -0.42, "unit": "eV"}], "free_energy_of_segregation_eV_by_kelvin": {"400": -0.357, "500": -0.365, "600": -0.377, "700": -0.391, "800": -0.406, "900": -0.422}, "report": "Ti is hcp here, with a = 2.935 Å, c = 4.637 Å and a bulk modulus of 118 GPa.\nIn the grain, As (in place of one Ti, 12 neighbours at 2.83–2.89 Å and the next at 4.17) changes the volume by -5.70 Å³, or -33% of one Ti atom's. The learned potential PET-MAD relaxed that cell, and r²SCAN relaxed it further.\nThe energy to move one As from the grain to each site, without vibrations, so that a negative one attracts it. The learned potential PET-MAD picked and first relaxed these sites, and r²SCAN in the DFT code relaxed them further wherever its forces asked for that. A site's number names a place in that clean boundary, and is the same for every solute in this metal. Its count can take in other sites that are nearly alike.\n  Σ13(31-40) tilt, clean 0.84 J/m² at 0 K:\n    -0.42 eV, counted as 2.0 sites/nm² (in place of one Ti, 0.6 Å from site 7, 10 neighbours at 2.50–2.95 Å and the next at 3.53)\n    -0.42 eV, counted as 2.0 sites/nm² (in place of one Ti, 0.5 Å from site 8, 10 neighbours at 2.49–2.88 Å and the next at 3.78)\n    -0.31 eV, counted as 2.0 sites/nm² (in place of one Ti, 0.1 Å from site 10, 12 neighbours at 2.66–3.17 Å and the next at 4.07)\n    -0.01 eV, counted as 2.0 sites/nm² (interstitial, 9 neighbours at 2.51–2.82 Å and the next at 3.44)\n  (10-11) twin, clean 0.12 J/m² at 0 K:\n    -0.36 eV, counted as 6.4 sites/nm² (in place of one Ti, 0.1 Å from site 2, with like sites only 2.94 Å apart, 11 neighbours at 2.66–2.92 Å and the next at 4.05)\n    -0.21 eV, counted as 25.8 sites/nm² (in place of one Ti, 0.0 Å from site 8, with like sites only 2.86 Å apart, 12 neighbours at 2.78–2.90 Å and the next at 4.18)\n    -0.16 eV, counted as 12.9 sites/nm² (in place of one Ti, 0.0 Å from site 8, with like sites only 2.88 Å apart, 12 neighbours at 2.78–2.92 Å and the next at 4.17)\n  Σ7(0001) twist, clean 0.39 J/m² at 0 K:\n    -0.33 eV, counted as 23.0 sites/nm² (in place of one Ti, 0.2 Å from site 3, with like sites only 2.95 Å apart, 12 neighbours at 2.74–2.96 Å and the next at 4.12)\n    -0.18 eV, counted as 11.5 sites/nm² (in place of one Ti, 0.1 Å from site 6, with like sites only 2.92 Å apart, 12 neighbours at 2.73–2.97 Å and the next at 4.15)\n    -0.13 eV, counted as 11.5 sites/nm² (in place of one Ti, 0.0 Å from site 7, with like sites only 2.84 Å apart, 12 neighbours at 2.80–2.92 Å and the next at 4.16)\nTo the three boundaries together, at 900 K and a quarter of a monolayer, the free energy of segregation is -0.42 eV. It would be -0.36 without the vibrations and thermal expansion, which are the learned potential's, on the structures that it relaxed.", "cells": [{"cell": "clean grain", "k_mesh": [5, 5, 4], "energy_eV": -240419.26746947475, "stress_GPa": [[-0.0823, -0.0, 0.0], [-0.0, -0.0823, 0.0], [0.0, 0.0, -0.0944]], "total_site_moment_bohr_magnetons": 0.0, "start_made_by": "the ideal lattice", "start_angstrom": {"symbols": ["Ti", "Ti", "Ti", "Ti", "Ti", "Ti", "Ti", "Ti", "Ti", "Ti", "Ti", "Ti", "Ti", "Ti", "Ti", "Ti", "Ti", "Ti", "Ti", "Ti", "Ti", "Ti", "Ti", "Ti", "Ti", "Ti", "Ti", "Ti", "Ti", "Ti", "Ti", "Ti", "Ti", "Ti", "Ti", "Ti", "Ti", "Ti", "Ti", "Ti", "Ti", "Ti", "Ti", "Ti", "Ti", "Ti", "Ti", "Ti", "Ti", "Ti", "Ti", "Ti", "Ti", "Ti", "Ti", "Ti", "Ti", "Ti", "Ti", "Ti", "Ti", "Ti", "Ti", "Ti", "Ti", "Ti", "Ti", "Ti", "Ti", "Ti", "Ti", "Ti", "Ti", "Ti", "Ti", "Ti", "Ti", "Ti", "Ti", "Ti", "Ti", "Ti", "Ti", "Ti", "Ti", "Ti", "Ti", "Ti", "Ti", "Ti", "Ti", "Ti", "Ti", "Ti", "Ti", "Ti"], "cell": [[11.7404, 0.0, 0.0], [-5.8702, 10.167485, 0.0], [0.0, 0.0, 13.9107]], "positions": [[0.0, 0.0, 0.0], [0.0, 1.694581, 2.31845], [0.0, 0.0, 4.6369], [0.0, 1.694581, 6.95535], [0.0, 0.0, 9.2738], [0.0, 1.694581, 11.59225], [-1.46755, 2.541871, 0.0], [-1.46755, 4.236452, 2.31845], [-1.46755, 2.541871, 4.6369], [-1.46755, 4.236452, 6.95535], [-1.46755, 2.541871, 9.2738], [-1.46755, 4.236452, 11.59225], [-2.9351, 5.083742, 0.0], [-2.9351, 6.778323, 2.31845], [-2.9351, 5.083742, 4.6369], [-2.9351, 6.778323, 6.95535], [-2.9351, 5.083742, 9.2738], [-2.9351, 6.778323, 11.59225], [-4.40265, 7.625613, 0.0], [-4.40265, 9.320194, 2.31845], [-4.40265, 7.625613, 4.6369], [-4.40265, 9.320194, 6.95535], [-4.40265, 7.625613, 9.2738], [-4.40265, 9.320194, 11.59225], [2.9351, 0.0, 0.0], [2.9351, 1.694581, 2.31845], [2.9351, 0.0, 4.6369], [2.9351, 1.694581, 6.95535], [2.9351, 0.0, 9.2738], [2.9351, 1.694581, 11.59225], [1.46755, 2.541871, 0.0], [1.46755, 4.236452, 2.31845], [1.46755, 2.541871, 4.6369], [1.46755, 4.236452, 6.95535], [1.46755, 2.541871, 9.2738], [1.46755, 4.236452, 11.59225], [0.0, 5.083742, 0.0], [0.0, 6.778323, 2.31845], [0.0, 5.083742, 4.6369], [0.0, 6.778323, 6.95535], [0.0, 5.083742, 9.2738], [0.0, 6.778323, 11.59225], [-1.46755, 7.625613, 0.0], [-1.46755, 9.320194, 2.31845], [-1.46755, 7.625613, 4.6369], [-1.46755, 9.320194, 6.95535], [-1.46755, 7.625613, 9.2738], [-1.46755, 9.320194, 11.59225], [5.8702, 0.0, 0.0], [5.8702, 1.694581, 2.31845], [5.8702, 0.0, 4.6369], [5.8702, 1.694581, 6.95535], [5.8702, 0.0, 9.2738], [5.8702, 1.694581, 11.59225], [4.40265, 2.541871, 0.0], [4.40265, 4.236452, 2.31845], [4.40265, 2.541871, 4.6369], [4.40265, 4.236452, 6.95535], [4.40265, 2.541871, 9.2738], [4.40265, 4.236452, 11.59225], [2.9351, 5.083742, 0.0], [2.9351, 6.778323, 2.31845], [2.9351, 5.083742, 4.6369], [2.9351, 6.778323, 6.95535], [2.9351, 5.083742, 9.2738], [2.9351, 6.778323, 11.59225], [1.46755, 7.625613, 0.0], [1.46755, 9.320194, 2.31845], [1.46755, 7.625613, 4.6369], [1.46755, 9.320194, 6.95535], [1.46755, 7.625613, 9.2738], [1.46755, 9.320194, 11.59225], [8.8053, 0.0, 0.0], [8.8053, 1.694581, 2.31845], [8.8053, 0.0, 4.6369], [8.8053, 1.694581, 6.95535], [8.8053, 0.0, 9.2738], [8.8053, 1.694581, 11.59225], [7.33775, 2.541871, 0.0], [7.33775, 4.236452, 2.31845], [7.33775, 2.541871, 4.6369], [7.33775, 4.236452, 6.95535], [7.33775, 2.541871, 9.2738], [7.33775, 4.236452, 11.59225], [5.8702, 5.083742, 0.0], [5.8702, 6.778323, 2.31845], [5.8702, 5.083742, 4.6369], [5.8702, 6.778323, 6.95535], [5.8702, 5.083742, 9.2738], [5.8702, 6.778323, 11.59225], [4.40265, 7.625613, 0.0], [4.40265, 9.320194, 2.31845], [4.40265, 7.625613, 4.6369], [4.40265, 9.320194, 6.95535], [4.40265, 7.625613, 9.2738], [4.40265, 9.320194, 11.59225]]}, "relaxed_by_dft_angstrom": {"symbols": ["Ti", "Ti", "Ti", "Ti", "Ti", "Ti", "Ti", "Ti", "Ti", "Ti", "Ti", "Ti", "Ti", "Ti", "Ti", "Ti", "Ti", "Ti", "Ti", "Ti", "Ti", "Ti", "Ti", "Ti", "Ti", "Ti", "Ti", "Ti", "Ti", "Ti", "Ti", "Ti", "Ti", "Ti", "Ti", "Ti", "Ti", "Ti", "Ti", "Ti", "Ti", "Ti", "Ti", "Ti", "Ti", "Ti", "Ti", "Ti", "Ti", "Ti", "Ti", "Ti", "Ti", "Ti", "Ti", "Ti", "Ti", "Ti", "Ti", "Ti", "Ti", "Ti", "Ti", "Ti", "Ti", "Ti", "Ti", "Ti", "Ti", "Ti", "Ti", "Ti", "Ti", "Ti", "Ti", "Ti", "Ti", "Ti", "Ti", "Ti", "Ti", "Ti", "Ti", "Ti", "Ti", "Ti", "Ti", "Ti", "Ti", "Ti", "Ti", "Ti", "Ti", "Ti", "Ti", "Ti"], "cell": [[11.7404, 0.0, 0.0], [-5.8702, 10.167485, 0.0], [0.0, 0.0, 13.9107]], "positions": [[-0.0, -0.0, -0.0], [0.0, 1.694581, 2.31845], [-0.0, -0.0, 4.6369], [0.0, 1.694581, 6.95535], [-0.0, -0.0, 9.2738], [0.0, 1.694581, 11.59225], [-1.46755, 2.541871, -0.0], [-1.46755, 4.236452, 2.31845], [-1.46755, 2.541871, 4.6369], [-1.46755, 4.236452, 6.95535], [-1.46755, 2.541871, 9.2738], [-1.46755, 4.236452, 11.59225], [-2.9351, 5.083742, -0.0], [-2.9351, 6.778323, 2.31845], [-2.9351, 5.083742, 4.6369], [-2.9351, 6.778323, 6.95535], [-2.9351, 5.083742, 9.2738], [-2.9351, 6.778323, 11.59225], [-4.40265, 7.625613, -0.0], [-4.40265, 9.320194, 2.31845], [-4.40265, 7.625613, 4.6369], [-4.40265, 9.320194, 6.95535], [-4.40265, 7.625613, 9.2738], [-4.40265, 9.320194, 11.59225], [2.9351, -0.0, -0.0], [2.9351, 1.694581, 2.31845], [2.9351, -0.0, 4.6369], [2.9351, 1.694581, 6.95535], [2.9351, -0.0, 9.2738], [2.9351, 1.694581, 11.59225], [1.46755, 2.541871, -0.0], [1.46755, 4.236452, 2.31845], [1.46755, 2.541871, 4.6369], [1.46755, 4.236452, 6.95535], [1.46755, 2.541871, 9.2738], [1.46755, 4.236452, 11.59225], [-0.0, 5.083742, -0.0], [-0.0, 6.778323, 2.31845], [-0.0, 5.083742, 4.6369], [-0.0, 6.778323, 6.95535], [-0.0, 5.083742, 9.2738], [-0.0, 6.778323, 11.59225], [-1.46755, 7.625613, -0.0], [-1.46755, 9.320194, 2.31845], [-1.46755, 7.625613, 4.6369], [-1.46755, 9.320194, 6.95535], [-1.46755, 7.625613, 9.2738], [-1.46755, 9.320194, 11.59225], [5.8702, -0.0, -0.0], [5.8702, 1.694581, 2.31845], [5.8702, -0.0, 4.6369], [5.8702, 1.694581, 6.95535], [5.8702, -0.0, 9.2738], [5.8702, 1.694581, 11.59225], [4.40265, 2.541871, -0.0], [4.40265, 4.236452, 2.31845], [4.40265, 2.541871, 4.6369], [4.40265, 4.236452, 6.95535], [4.40265, 2.541871, 9.2738], [4.40265, 4.236452, 11.59225], [2.9351, 5.083742, -0.0], [2.9351, 6.778323, 2.31845], [2.9351, 5.083742, 4.6369], [2.9351, 6.778323, 6.95535], [2.9351, 5.083742, 9.2738], [2.9351, 6.778323, 11.59225], [1.46755, 7.625613, -0.0], [1.46755, 9.320194, 2.31845], [1.46755, 7.625613, 4.6369], [1.46755, 9.320194, 6.95535], [1.46755, 7.625613, 9.2738], [1.46755, 9.320194, 11.59225], [8.8053, -0.0, -0.0], [8.8053, 1.694581, 2.31845], [8.8053, -0.0, 4.6369], [8.8053, 1.694581, 6.95535], [8.8053, -0.0, 9.2738], [8.8053, 1.694581, 11.59225], [7.33775, 2.541871, -0.0], [7.33775, 4.236452, 2.31845], [7.33775, 2.541871, 4.6369], [7.33775, 4.236452, 6.95535], [7.33775, 2.541871, 9.2738], [7.33775, 4.236452, 11.59225], [5.8702, 5.083742, -0.0], [5.8702, 6.778323, 2.31845], [5.8702, 5.083742, 4.6369], [5.8702, 6.778323, 6.95535], [5.8702, 5.083742, 9.2738], [5.8702, 6.778323, 11.59225], [4.40265, 7.625613, -0.0], [4.40265, 9.320194, 2.31845], [4.40265, 7.625613, 4.6369], [4.40265, 9.320194, 6.95535], [4.40265, 7.625613, 9.2738], [4.40265, 9.320194, 11.59225]]}}, {"cell": "grain with one As", "site": "in place of one Ti, 12 neighbours at 2.83–2.89 Å and the next at 4.17", "energy_from_the_grain_eV": 0.0, "k_mesh": [5, 5, 4], "energy_eV": -242781.21519564994, "stress_GPa": [[0.3487, -0.0, -0.0], [-0.0, 0.3487, -0.0], [-0.0, -0.0, 0.2535]], "total_site_moment_bohr_magnetons": 0.0, "start_made_by": "relaxation in the learned potential PET-MAD", "start_angstrom": {"symbols": ["As", "Ti", "Ti", "Ti", "Ti", "Ti", "Ti", "Ti", "Ti", "Ti", "Ti", "Ti", "Ti", "Ti", "Ti", "Ti", "Ti", "Ti", "Ti", "Ti", "Ti", "Ti", "Ti", "Ti", "Ti", "Ti", "Ti", "Ti", "Ti", "Ti", "Ti", "Ti", "Ti", "Ti", "Ti", "Ti", "Ti", "Ti", "Ti", "Ti", "Ti", "Ti", "Ti", "Ti", "Ti", "Ti", "Ti", "Ti", "Ti", "Ti", "Ti", "Ti", "Ti", "Ti", "Ti", "Ti", "Ti", "Ti", "Ti", "Ti", "Ti", "Ti", "Ti", "Ti", "Ti", "Ti", "Ti", "Ti", "Ti", "Ti", "Ti", "Ti", "Ti", "Ti", "Ti", "Ti", "Ti", "Ti", "Ti", "Ti", "Ti", "Ti", "Ti", "Ti", "Ti", "Ti", "Ti", "Ti", "Ti", "Ti", "Ti", "Ti", "Ti", "Ti", "Ti", "Ti"], "cell": [[11.7404, 0.0, 0.0], [-5.8702, 10.167485, 0.0], [0.0, 0.0, 13.9107]], "positions": [[0.000944, 0.003896, 0.004883], [0.000944, 1.663212, 2.288201], [0.000944, 0.003896, 4.594324], [0.000944, 1.692488, 6.960233], [0.000944, 0.003896, 9.326143], [0.000944, 1.663212, 11.632265], [-1.488145, 2.497378, 0.004883], [-1.460484, 4.222111, 2.314729], [-1.455007, 2.545117, 4.636105], [-1.465474, 4.24084, 6.960233], [-1.455007, 2.545117, 9.284362], [-1.460484, 4.222111, 11.605737], [-2.926169, 5.09225, 0.004883], [-2.946889, 6.79664, 2.314729], [-2.935998, 5.086575, 4.633459], [-2.933164, 6.782954, 6.960233], [-2.935998, 5.086575, 9.287007], [-2.946889, 6.79664, 11.605737], [-4.454382, 7.635051, 0.004883], [-4.432246, 9.341723, 2.288201], [-4.39647, 7.639881, 4.636105], [-4.406892, 9.327085, 6.960233], [-4.39647, 7.639881, 9.284362], [-4.432246, 9.341723, 11.632265], [2.904907, 0.046744, 0.004883], [2.967096, 1.716405, 2.356468], [2.929681, -0.005824, 4.636105], [2.932147, 1.696227, 6.960233], [2.929681, -0.005824, 9.284362], [2.967096, 1.716405, 11.563998], [1.490033, 2.497378, 0.004883], [1.462372, 4.222111, 2.314729], [1.456895, 2.545117, 4.636105], [1.467362, 4.24084, 6.960233], [1.456895, 2.545117, 9.284362], [1.462372, 4.222111, 11.605737], [0.000944, 5.048909, 0.004883], [0.000944, 6.782219, 2.296811], [0.000944, 5.093702, 4.634031], [0.000944, 6.782219, 6.960233], [0.000944, 5.093702, 9.286435], [0.000944, 6.782219, 11.623655], [-1.500147, 7.648875, 0.004883], [-1.485461, 9.327907, 2.314729], [-1.461355, 7.626478, 4.634031], [-1.466746, 9.322865, 6.960233], [-1.461355, 7.626478, 9.286435], [-1.485461, 9.327907, 11.605737], [5.871144, -0.005327, 0.004883], [5.871144, 1.701001, 2.318638], [5.871144, 0.006024, 4.633459], [5.871144, 1.693952, 6.960233], [5.871144, 0.006024, 9.287007], [5.871144, 1.701001, 11.601829], [4.386364, 2.53582, 0.004883], [4.40578, 4.239086, 2.318638], [4.407943, 2.548278, 4.652216], [4.399675, 4.242611, 6.960233], [4.407943, 2.548278, 9.26825], [4.40578, 4.239086, 11.601829], [2.928057, 5.09225, 0.004883], [2.948777, 6.79664, 2.314729], [2.937887, 5.086575, 4.633459], [2.935052, 6.782954, 6.960233], [2.937887, 5.086575, 9.287007], [2.948777, 6.79664, 11.605737], [1.502035, 7.648875, 0.004883], [1.487349, 9.327907, 2.314729], [1.463243, 7.626478, 4.634031], [1.468635, 9.322865, 6.960233], [1.463243, 7.626478, 9.286435], [1.487349, 9.327907, 11.605737], [8.837381, 0.046744, 0.004883], [8.775192, 1.716405, 2.356468], [8.812607, -0.005824, 4.636105], [8.810142, 1.696227, 6.960233], [8.812607, -0.005824, 9.284362], [8.775192, 1.716405, 11.563998], [7.355924, 2.53582, 0.004883], [7.336508, 4.239086, 2.318638], [7.334345, 2.548278, 4.652216], [7.342613, 4.242611, 6.960233], [7.334345, 2.548278, 9.26825], [7.336508, 4.239086, 11.601829], [5.871144, 5.107534, 0.004883], [5.871144, 6.746364, 2.356468], [5.871144, 5.082617, 4.652216], [5.871144, 6.78672, 6.960233], [5.871144, 5.082617, 9.26825], [5.871144, 6.746364, 11.563998], [4.45627, 7.635051, 0.004883], [4.434134, 9.341723, 2.288201], [4.398358, 7.639881, 4.636105], [4.40878, 9.327085, 6.960233], [4.398358, 7.639881, 9.284362], [4.434134, 9.341723, 11.632265]]}, "relaxed_by_dft_angstrom": {"symbols": ["As", "Ti", "Ti", "Ti", "Ti", "Ti", "Ti", "Ti", "Ti", "Ti", "Ti", "Ti", "Ti", "Ti", "Ti", "Ti", "Ti", "Ti", "Ti", "Ti", "Ti", "Ti", "Ti", "Ti", "Ti", "Ti", "Ti", "Ti", "Ti", "Ti", "Ti", "Ti", "Ti", "Ti", "Ti", "Ti", "Ti", "Ti", "Ti", "Ti", "Ti", "Ti", "Ti", "Ti", "Ti", "Ti", "Ti", "Ti", "Ti", "Ti", "Ti", "Ti", "Ti", "Ti", "Ti", "Ti", "Ti", "Ti", "Ti", "Ti", "Ti", "Ti", "Ti", "Ti", "Ti", "Ti", "Ti", "Ti", "Ti", "Ti", "Ti", "Ti", "Ti", "Ti", "Ti", "Ti", "Ti", "Ti", "Ti", "Ti", "Ti", "Ti", "Ti", "Ti", "Ti", "Ti", "Ti", "Ti", "Ti", "Ti", "Ti", "Ti", "Ti", "Ti", "Ti", "Ti"], "cell": [[11.7404, 0.0, 0.0], [-5.8702, 10.167485, 0.0], [0.0, 0.0, 13.9107]], "positions": [[0.000944, 0.003896, 0.004883], [0.000944, 1.653484, 2.301245], [0.000944, 0.003896, 4.622831], [0.000944, 1.702428, 6.960233], [0.000944, 0.003896, 9.297635], [0.000944, 1.653484, 11.619221], [-1.473908, 2.487575, 0.004883], [-1.461125, 4.222064, 2.314358], [-1.453416, 2.544839, 4.630321], [-1.471415, 4.242667, 6.960233], [-1.453416, 2.544839, 9.290145], [-1.461125, 4.222064, 11.606108], [-2.935464, 5.086883, 0.004883], [-2.94725, 6.796108, 2.314358], [-2.935565, 5.086825, 4.629703], [-2.934553, 6.776896, 6.960233], [-2.935565, 5.086825, 9.290763], [-2.94725, 6.796108, 11.606108], [-4.455753, 7.652282, 0.004883], [-4.440671, 9.346587, 2.301245], [-4.395915, 7.641397, 4.630321], [-4.398284, 9.322115, 6.960233], [-4.395915, 7.641397, 9.290145], [-4.440671, 9.346587, 11.619221], [2.889299, 0.039316, 0.004883], [2.982138, 1.725089, 2.353637], [2.928645, -0.007063, 4.630321], [2.920151, 1.689301, 6.960233], [2.928645, -0.007063, 9.290145], [2.982138, 1.725089, 11.56683], [1.475796, 2.487575, 0.004883], [1.463013, 4.222064, 2.314358], [1.455304, 2.544839, 4.630321], [1.473303, 4.242667, 6.960233], [1.455304, 2.544839, 9.290145], [1.463013, 4.222064, 11.606108], [0.000944, 5.068888, 0.004883], [0.000944, 6.782219, 2.300833], [0.000944, 5.093945, 4.637269], [0.000944, 6.782219, 6.960233], [0.000944, 5.093945, 9.283197], [0.000944, 6.782219, 11.619633], [-1.482844, 7.638885, 0.004883], [-1.485181, 9.328487, 2.314358], [-1.461145, 7.626357, 4.637269], [-1.462194, 9.327096, 6.960233], [-1.461145, 7.626357, 9.283197], [-1.485181, 9.328487, 11.606108], [5.871144, 0.005407, 0.004883], [5.871144, 1.712613, 2.326505], [5.871144, 0.005523, 4.629703], [5.871144, 1.689733, 6.960233], [5.871144, 0.005523, 9.290763], [5.871144, 1.712613, 11.593962], [4.407587, 2.548073, 0.004883], [4.415836, 4.23328, 2.326505], [4.408955, 2.548863, 4.657399], [4.396021, 4.24472, 6.960233], [4.408955, 2.548863, 9.263067], [4.415836, 4.23328, 11.593962], [2.937353, 5.086883, 0.004883], [2.949139, 6.796108, 2.314358], [2.937453, 5.086825, 4.629703], [2.936441, 6.776896, 6.960233], [2.937453, 5.086825, 9.290763], [2.949139, 6.796108, 11.606108], [1.484732, 7.638885, 0.004883], [1.487069, 9.328487, 2.314358], [1.463033, 7.626357, 4.637269], [1.464082, 9.327096, 6.960233], [1.463033, 7.626357, 9.283197], [1.487069, 9.328487, 11.606108], [8.852989, 0.039316, 0.004883], [8.76015, 1.725089, 2.353637], [8.813643, -0.007063, 4.630321], [8.822137, 1.689301, 6.960233], [8.813643, -0.007063, 9.290145], [8.76015, 1.725089, 11.56683], [7.334701, 2.548073, 0.004883], [7.326452, 4.23328, 2.326505], [7.333333, 2.548863, 4.657399], [7.346267, 4.24472, 6.960233], [7.333333, 2.548863, 9.263067], [7.326452, 4.23328, 11.593962], [5.871144, 5.083028, 0.004883], [5.871144, 6.728995, 2.353637], [5.871144, 5.081448, 4.657399], [5.871144, 6.800571, 6.960233], [5.871144, 5.081448, 9.263067], [5.871144, 6.728995, 11.56683], [4.457641, 7.652282, 0.004883], [4.442559, 9.346587, 2.301245], [4.397803, 7.641397, 4.630321], [4.400172, 9.322115, 6.960233], [4.397803, 7.641397, 9.290145], [4.442559, 9.346587, 11.619221]]}}, {"cell": "clean Σ13(31-40) tilt boundary", "k_mesh": [4, 3, 2], "energy_eV": -280478.9120762817, "stress_GPa": [[-3.136, -0.0759, -0.1435], [-0.0759, -0.3206, -0.0244], [-0.1435, -0.0244, -0.8672]], "total_site_moment_bohr_magnetons": 0.0, "start_made_by": "relaxation in the learned potential PET-MAD", "start_angstrom": {"symbols": ["Ti", "Ti", "Ti", "Ti", "Ti", "Ti", "Ti", "Ti", "Ti", "Ti", "Ti", "Ti", "Ti", "Ti", "Ti", "Ti", "Ti", "Ti", "Ti", "Ti", "Ti", "Ti", "Ti", "Ti", "Ti", "Ti", "Ti", "Ti", "Ti", "Ti", "Ti", "Ti", "Ti", "Ti", "Ti", "Ti", "Ti", "Ti", "Ti", "Ti", "Ti", "Ti", "Ti", "Ti", "Ti", "Ti", "Ti", "Ti", "Ti", "Ti", "Ti", "Ti", "Ti", "Ti", "Ti", "Ti", "Ti", "Ti", "Ti", "Ti", "Ti", "Ti", "Ti", "Ti", "Ti", "Ti", "Ti", "Ti", "Ti", "Ti", "Ti", "Ti", "Ti", "Ti", "Ti", "Ti", "Ti", "Ti", "Ti", "Ti", "Ti", "Ti", "Ti", "Ti", "Ti", "Ti", "Ti", "Ti", "Ti", "Ti", "Ti", "Ti", "Ti", "Ti", "Ti", "Ti", "Ti", "Ti", "Ti", "Ti", "Ti", "Ti", "Ti", "Ti", "Ti", "Ti", "Ti", "Ti", "Ti", "Ti", "Ti", "Ti"], "cell": [[9.2738, 0.0, 0.0], [0.0, 10.582654, 0.0], [2.086605, -4.938572, 19.524311]], "positions": [[8.28454, 0.054344, 15.128377], [10.50137, 6.194177, 14.885966], [7.538523, 2.852863, 15.818952], [10.363365, -1.494287, 15.483573], [8.005874, 5.680644, 16.382661], [10.213457, 1.228113, 16.4364], [7.984972, -2.030272, 17.153544], [10.044853, 4.093215, 16.814181], [7.900077, 0.761094, 18.014877], [10.309619, -3.689929, 17.655989], [7.80404, 3.67524, 18.53224], [10.24223, -0.876169, 18.376243], [7.956606, -4.107916, 19.294708], [10.191912, 2.090138, 19.084585], [1.199149, 3.616692, 0.462917], [3.434455, 9.814746, 0.252795], [1.148831, 6.582999, 1.17126], [3.587021, 2.03159, 1.015263], [1.081442, 9.396759, 1.891513], [3.490984, 4.945736, 1.532626], [1.346208, 1.613615, 2.733321], [3.40609, 7.737102, 2.393959], [1.177604, 4.478717, 3.111103], [3.385187, 0.026186, 3.164842], [1.027696, 7.201117, 4.06393], [3.852539, 2.853967, 3.72855], [0.889691, -0.487348, 4.661536], [3.106521, 5.652486, 4.419126], [9.22433, 2.667513, 14.161333], [3.19349, -2.632634, 14.402546], [8.777668, 5.357126, 13.477312], [1.925109, 0.89383, 13.749151], [9.54044, -2.452385, 12.815077], [2.073404, 3.833525, 13.125368], [9.078475, 0.382243, 12.218897], [2.203842, 6.518549, 12.106542], [9.113709, 3.333952, 11.418415], [2.378839, -1.214925, 11.834881], [9.151986, 6.068601, 10.530876], [2.144233, 1.670867, 11.042547], [9.231581, -1.655996, 10.125378], [2.240914, 4.457767, 10.149531], [9.150147, 1.249063, 9.397972], [2.15948, 7.362826, 9.422124], [9.246828, 4.035963, 8.504955], [2.239075, -0.361771, 9.016626], [9.012222, 6.921755, 7.712621], [2.277352, 2.372878, 8.129088], [9.187219, -0.811719, 7.44096], [2.312587, 5.324586, 7.328606], [9.317657, 1.873305, 6.422135], [1.850622, 8.159215, 6.732426], [9.465952, 4.813, 5.798351], [2.613393, 0.349703, 6.07019], [8.197571, 8.339464, 5.144956], [2.166732, 3.039317, 5.38617], [3.64764, 0.054344, 15.128377], [5.86447, 6.194177, 14.885966], [2.901623, 2.852863, 15.818952], [5.726465, -1.494287, 15.483573], [3.368974, 5.680644, 16.382661], [5.576557, 1.228113, 16.4364], [3.348072, -2.030272, 17.153544], [5.407953, 4.093215, 16.814181], [3.263177, 0.761094, 18.014877], [5.672719, -3.689929, 17.655989], [3.16714, 3.67524, 18.53224], [5.60533, -0.876169, 18.376243], [3.319706, -4.107916, 19.294708], [5.555012, 2.090138, 19.084585], [5.836049, 3.616692, 0.462917], [8.071355, 9.814746, 0.252795], [5.785731, 6.582999, 1.17126], [8.223921, 2.03159, 1.015263], [5.718342, 9.396759, 1.891513], [8.127884, 4.945736, 1.532626], [5.983108, 1.613615, 2.733321], [8.04299, 7.737102, 2.393959], [5.814504, 4.478717, 3.111103], [8.022087, 0.026186, 3.164842], [5.664596, 7.201117, 4.06393], [8.489439, 2.853967, 3.72855], [5.526591, -0.487348, 4.661536], [7.743421, 5.652486, 4.419126], [4.58743, 2.667513, 14.161333], [7.83039, -2.632634, 14.402546], [4.140768, 5.357126, 13.477312], [6.562009, 0.89383, 13.749151], [4.90354, -2.452385, 12.815077], [6.710304, 3.833525, 13.125368], [4.441575, 0.382243, 12.218897], [6.840742, 6.518549, 12.106542], [4.476809, 3.333952, 11.418415], [7.015739, -1.214925, 11.834881], [4.515086, 6.068601, 10.530876], [6.781133, 1.670867, 11.042547], [4.594681, -1.655996, 10.125378], [6.877814, 4.457767, 10.149531], [4.513247, 1.249063, 9.397972], [6.79638, 7.362826, 9.422124], [4.609928, 4.035963, 8.504955], [6.875975, -0.361771, 9.016626], [4.375322, 6.921755, 7.712621], [6.914252, 2.372878, 8.129088], [4.550319, -0.811719, 7.44096], [6.949487, 5.324586, 7.328606], [4.680757, 1.873305, 6.422135], [6.487522, 8.159215, 6.732426], [4.829052, 4.813, 5.798351], [7.250293, 0.349703, 6.07019], [3.560671, 8.339464, 5.144956], [6.803632, 3.039317, 5.38617]]}, "relaxed_by_dft_angstrom": {"symbols": ["Ti", "Ti", "Ti", "Ti", "Ti", "Ti", "Ti", "Ti", "Ti", "Ti", "Ti", "Ti", "Ti", "Ti", "Ti", "Ti", "Ti", "Ti", "Ti", "Ti", "Ti", "Ti", "Ti", "Ti", "Ti", "Ti", "Ti", "Ti", "Ti", "Ti", "Ti", "Ti", "Ti", "Ti", "Ti", "Ti", "Ti", "Ti", "Ti", "Ti", "Ti", "Ti", "Ti", "Ti", "Ti", "Ti", "Ti", "Ti", "Ti", "Ti", "Ti", "Ti", "Ti", "Ti", "Ti", "Ti", "Ti", "Ti", "Ti", "Ti", "Ti", "Ti", "Ti", "Ti", "Ti", "Ti", "Ti", "Ti", "Ti", "Ti", "Ti", "Ti", "Ti", "Ti", "Ti", "Ti", "Ti", "Ti", "Ti", "Ti", "Ti", "Ti", "Ti", "Ti", "Ti", "Ti", "Ti", "Ti", "Ti", "Ti", "Ti", "Ti", "Ti", "Ti", "Ti", "Ti", "Ti", "Ti", "Ti", "Ti", "Ti", "Ti", "Ti", "Ti", "Ti", "Ti", "Ti", "Ti", "Ti", "Ti", "Ti", "Ti"], "cell": [[9.2738, 0.0, 0.0], [0.0, 10.582654, 0.0], [2.086605, -4.938572, 19.524311]], "positions": [[8.266245, -0.003844, 15.125327], [10.488684, 6.119645, 14.911225], [7.601742, 2.863128, 15.837667], [10.343627, -1.551484, 15.533203], [7.991599, 5.681297, 16.443662], [10.244124, 1.194685, 16.413109], [7.950306, -2.040427, 17.19225], [10.093816, 4.073308, 16.882448], [7.910004, 0.767075, 17.980974], [10.285554, -3.683872, 17.661337], [7.833141, 3.657098, 18.557568], [10.222191, -0.878294, 18.394464], [7.947344, -4.088056, 19.29952], [10.214422, 2.043683, 19.083473], [1.176639, 3.663147, 0.464029], [3.443718, 9.794886, 0.247982], [1.16887, 6.585124, 1.153038], [3.55792, 2.049732, 0.989935], [1.105507, 9.390702, 1.886165], [3.481057, 4.939755, 1.566528], [1.297245, 1.633522, 2.665054], [3.440755, 7.747257, 2.355253], [1.146937, 4.512145, 3.134393], [3.399462, 0.025533, 3.103841], [1.047434, 7.258314, 4.0143], [3.789319, 2.843702, 3.709835], [0.902377, -0.412815, 4.636277], [3.124816, 5.710673, 4.422176], [9.23041, 2.62554, 14.116963], [3.206888, -2.692462, 14.452464], [8.82481, 5.311663, 13.444288], [1.936064, 0.812288, 13.72427], [9.512648, -2.419723, 12.813399], [2.11737, 3.764682, 13.100728], [9.10428, 0.410212, 12.159538], [2.169004, 6.491472, 12.125931], [9.143169, 3.333716, 11.389454], [2.366476, -1.235673, 11.780823], [9.128286, 6.096689, 10.534258], [2.159727, 1.670412, 11.020416], [9.245279, -1.649528, 10.119512], [2.241889, 4.450624, 10.15898], [9.149172, 1.256206, 9.388523], [2.145783, 7.356358, 9.427991], [9.231334, 4.036418, 8.527087], [2.262776, -0.389859, 9.013244], [9.024585, 6.942502, 7.76668], [2.247892, 2.373114, 8.158049], [9.222057, -0.784643, 7.421572], [2.286781, 5.296618, 7.387965], [9.273691, 1.942148, 6.446775], [1.878413, 8.126553, 6.734103], [9.454997, 4.894541, 5.823233], [2.566251, 0.395167, 6.103214], [8.184173, 8.399292, 5.095038], [2.160651, 3.08129, 5.43054], [3.629345, -0.003844, 15.125327], [5.851784, 6.119645, 14.911225], [2.964842, 2.863128, 15.837667], [5.706727, -1.551484, 15.533203], [3.354699, 5.681297, 16.443662], [5.607224, 1.194685, 16.413109], [3.313406, -2.040427, 17.19225], [5.456916, 4.073308, 16.882448], [3.273104, 0.767075, 17.980974], [5.648654, -3.683872, 17.661337], [3.196241, 3.657098, 18.557568], [5.585291, -0.878294, 18.394464], [3.310444, -4.088056, 19.29952], [5.577522, 2.043683, 19.083473], [5.813539, 3.663147, 0.464029], [8.080618, 9.794886, 0.247982], [5.80577, 6.585124, 1.153038], [8.19482, 2.049732, 0.989935], [5.742407, 9.390702, 1.886165], [8.117957, 4.939755, 1.566528], [5.934145, 1.633522, 2.665054], [8.077655, 7.747257, 2.355253], [5.783837, 4.512145, 3.134393], [8.036362, 0.025533, 3.103841], [5.684334, 7.258314, 4.0143], [8.426219, 2.843702, 3.709835], [5.539277, -0.412815, 4.636277], [7.761716, 5.710673, 4.422176], [4.59351, 2.62554, 14.116963], [7.843788, -2.692462, 14.452464], [4.18791, 5.311663, 13.444288], [6.572964, 0.812288, 13.72427], [4.875748, -2.419723, 12.813399], [6.75427, 3.764682, 13.100728], [4.46738, 0.410212, 12.159538], [6.805904, 6.491472, 12.125931], [4.506269, 3.333716, 11.389454], [7.003376, -1.235673, 11.780823], [4.491386, 6.096689, 10.534258], [6.796627, 1.670412, 11.020416], [4.608379, -1.649528, 10.119512], [6.878789, 4.450624, 10.15898], [4.512272, 1.256206, 9.388523], [6.782683, 7.356358, 9.427991], [4.594434, 4.036418, 8.527087], [6.899676, -0.389859, 9.013244], [4.387685, 6.942502, 7.76668], [6.884792, 2.373114, 8.158049], [4.585157, -0.784643, 7.421572], [6.923681, 5.296618, 7.387965], [4.636791, 1.942148, 6.446775], [6.515313, 8.126553, 6.734103], [4.818097, 4.894541, 5.823233], [7.203151, 0.395167, 6.103214], [3.547273, 8.399292, 5.095038], [6.797551, 3.08129, 5.43054]]}}, {"cell": "Σ13(31-40) tilt boundary with one As", "site": "in place of one Ti, 0.6 Å from site 7, 10 neighbours at 2.50–2.95 Å and the next at 3.53", "energy_from_the_grain_eV": -0.42, "k_mesh": [4, 3, 2], "energy_eV": -282841.28728234506, "stress_GPa": [[-3.0719, -0.0392, -0.2774], [-0.0392, -0.1738, -0.6113], [-0.2774, -0.6113, -0.8054]], "total_site_moment_bohr_magnetons": 0.0, "start_made_by": "relaxation in the learned potential PET-MAD", "start_angstrom": {"symbols": ["Ti", "Ti", "Ti", "Ti", "Ti", "Ti", "Ti", "Ti", "Ti", "Ti", "Ti", "Ti", "Ti", "Ti", "Ti", "Ti", "Ti", "Ti", "Ti", "Ti", "Ti", "Ti", "Ti", "Ti", "Ti", "Ti", "Ti", "Ti", "As", "Ti", "Ti", "Ti", "Ti", "Ti", "Ti", "Ti", "Ti", "Ti", "Ti", "Ti", "Ti", "Ti", "Ti", "Ti", "Ti", "Ti", "Ti", "Ti", "Ti", "Ti", "Ti", "Ti", "Ti", "Ti", "Ti", "Ti", "Ti", "Ti", "Ti", "Ti", "Ti", "Ti", "Ti", "Ti", "Ti", "Ti", "Ti", "Ti", "Ti", "Ti", "Ti", "Ti", "Ti", "Ti", "Ti", "Ti", "Ti", "Ti", "Ti", "Ti", "Ti", "Ti", "Ti", "Ti", "Ti", "Ti", "Ti", "Ti", "Ti", "Ti", "Ti", "Ti", "Ti", "Ti", "Ti", "Ti", "Ti", "Ti", "Ti", "Ti", "Ti", "Ti", "Ti", "Ti", "Ti", "Ti", "Ti", "Ti", "Ti", "Ti", "Ti", "Ti"], "cell": [[9.2738, 0.0, 0.0], [0.0, 10.582654, 0.0], [2.086605, -4.938572, 19.524311]], "positions": [[8.228029, -0.008413, 15.115399], [10.446882, 6.181228, 14.988195], [7.792592, 3.060718, 15.873875], [10.332798, -1.444571, 15.516798], [8.002928, 5.79682, 16.601723], [10.256141, 1.414315, 16.189334], [7.957919, -1.979354, 17.20676], [10.218067, 4.26406, 17.061136], [7.975502, 0.881158, 17.885291], [10.316891, -3.535141, 17.71665], [7.883375, 3.732829, 18.615689], [10.245335, -0.711863, 18.316259], [7.978178, -4.005001, 19.35936], [10.268557, 2.136913, 19.009994], [1.192102, 3.740304, 0.430899], [3.498654, 9.880126, 0.29424], [1.19508, 6.621875, 1.137019], [3.572539, 2.15322, 1.0001], [1.138646, 9.437393, 1.938939], [3.504928, 5.00868, 1.564462], [1.304837, 1.67617, 2.672742], [3.465644, 7.786152, 2.332497], [1.16736, 4.54178, 3.116084], [3.420742, 0.088178, 3.125977], [1.062607, 7.273881, 4.007817], [3.811725, 2.895636, 3.719576], [0.91594, -0.387337, 4.647229], [3.129142, 5.73462, 4.436741], [8.853146, 2.223946, 13.727476], [3.160131, -2.674303, 14.44519], [8.7894, 5.153855, 13.568396], [1.872184, 0.764603, 13.595261], [9.480257, -2.496198, 12.817373], [1.907436, 3.621382, 13.522713], [9.070077, 0.282284, 12.011397], [2.083511, 6.258685, 12.22601], [9.194595, 3.226234, 11.324013], [2.328521, -1.371191, 11.767604], [9.101864, 6.004228, 10.556101], [2.185281, 1.510896, 10.954572], [9.218186, -1.758342, 10.080667], [2.236272, 4.394144, 10.186849], [9.134919, 1.212123, 9.350334], [2.139978, 7.249445, 9.482369], [9.230493, 4.01922, 8.538781], [2.249745, -0.480642, 8.993052], [9.012622, 6.928731, 7.771449], [2.234856, 2.333875, 8.168368], [9.223206, -0.796406, 7.382509], [2.293077, 5.251396, 7.401844], [9.274527, 1.95504, 6.422998], [1.890979, 8.095005, 6.749237], [9.469663, 4.908088, 5.818722], [2.566327, 0.39267, 6.126034], [8.180691, 8.423147, 5.068791], [2.16676, 3.085354, 5.422966], [3.60855, 0.018833, 15.143312], [5.9085, 6.061047, 14.914708], [3.145873, 2.943205, 16.057407], [5.692604, -1.572774, 15.522052], [3.401429, 5.765737, 16.467692], [5.709213, 1.234965, 16.335101], [3.329691, -1.983522, 17.197726], [5.535377, 4.133943, 16.932935], [3.295657, 0.841819, 17.930208], [5.655553, -3.604814, 17.705383], [3.266739, 3.779483, 18.668767], [5.616884, -0.780082, 18.367463], [3.332917, -4.021359, 19.348206], [5.611369, 2.100784, 19.038264], [5.844689, 3.762864, 0.430139], [8.107386, 9.885978, 0.315649], [5.842536, 6.624524, 1.115112], [8.212046, 2.167052, 1.002652], [5.76896, 9.423766, 1.942802], [8.147671, 5.027776, 1.546074], [5.938808, 1.673251, 2.670664], [8.105732, 7.795448, 2.336265], [5.816018, 4.542237, 3.107637], [8.054374, 0.09315, 3.129117], [5.696275, 7.26868, 3.997349], [8.445049, 2.899029, 3.712672], [5.550131, -0.387979, 4.650613], [7.768493, 5.737226, 4.431726], [4.517824, 2.560804, 14.106535], [7.832264, -2.714979, 14.459287], [4.120812, 5.225618, 13.514801], [6.504214, 0.710723, 13.674513], [4.85394, -2.497268, 12.818772], [6.664099, 3.698708, 13.076673], [4.421858, 0.297309, 12.159628], [6.82659, 6.400776, 12.175989], [4.404805, 3.289189, 11.469945], [6.967388, -1.335848, 11.761344], [4.479266, 6.045063, 10.611498], [6.735433, 1.605927, 10.983062], [4.586634, -1.684497, 10.101912], [6.86012, 4.349968, 10.202815], [4.508967, 1.2273, 9.344866], [6.760945, 7.265396, 9.443507], [4.584589, 4.00879, 8.56516], [6.900312, -0.450403, 9.022238], [4.374944, 6.925599, 7.788511], [6.880956, 2.34091, 8.147452], [4.605566, -0.794189, 7.40109], [6.924788, 5.254431, 7.406907], [4.633809, 1.964638, 6.438291], [6.52733, 8.094624, 6.74579], [4.837673, 4.909779, 5.823659], [7.196328, 0.396568, 6.121743], [3.552398, 8.418841, 5.076608], [6.804252, 3.088849, 5.415052]]}, "relaxed_by_dft_angstrom": {"symbols": ["Ti", "Ti", "Ti", "Ti", "Ti", "Ti", "Ti", "Ti", "Ti", "Ti", "Ti", "Ti", "Ti", "Ti", "Ti", "Ti", "Ti", "Ti", "Ti", "Ti", "Ti", "Ti", "Ti", "Ti", "Ti", "Ti", "Ti", "Ti", "As", "Ti", "Ti", "Ti", "Ti", "Ti", "Ti", "Ti", "Ti", "Ti", "Ti", "Ti", "Ti", "Ti", "Ti", "Ti", "Ti", "Ti", "Ti", "Ti", "Ti", "Ti", "Ti", "Ti", "Ti", "Ti", "Ti", "Ti", "Ti", "Ti", "Ti", "Ti", "Ti", "Ti", "Ti", "Ti", "Ti", "Ti", "Ti", "Ti", "Ti", "Ti", "Ti", "Ti", "Ti", "Ti", "Ti", "Ti", "Ti", "Ti", "Ti", "Ti", "Ti", "Ti", "Ti", "Ti", "Ti", "Ti", "Ti", "Ti", "Ti", "Ti", "Ti", "Ti", "Ti", "Ti", "Ti", "Ti", "Ti", "Ti", "Ti", "Ti", "Ti", "Ti", "Ti", "Ti", "Ti", "Ti", "Ti", "Ti", "Ti", "Ti", "Ti", "Ti"], "cell": [[9.2738, 0.0, 0.0], [0.0, 10.582654, 0.0], [2.086605, -4.938572, 19.524311]], "positions": [[8.226132, 0.024739, 15.063831], [10.439677, 6.190011, 14.98256], [7.766993, 3.050734, 15.852067], [10.313428, -1.458611, 15.494965], [7.985996, 5.770618, 16.569552], [10.296418, 1.335635, 16.167506], [7.959627, -1.96692, 17.192776], [10.20632, 4.243836, 17.019426], [7.97152, 0.887585, 17.895798], [10.309272, -3.568258, 17.694728], [7.877648, 3.749068, 18.604104], [10.250146, -0.74758, 18.337855], [7.972657, -3.986562, 19.340237], [10.266839, 2.152948, 19.003884], [1.20092, 3.746002, 0.443081], [3.497021, 9.893763, 0.30107], [1.195271, 6.649291, 1.143135], [3.578354, 2.151114, 1.004627], [1.136818, 9.46275, 1.936357], [3.506829, 5.023006, 1.573598], [1.309815, 1.692502, 2.672984], [3.472008, 7.803081, 2.344495], [1.16729, 4.559232, 3.117047], [3.420233, 0.103275, 3.146328], [1.066341, 7.282736, 4.010589], [3.81316, 2.910438, 3.71522], [0.920118, -0.385704, 4.645481], [3.114847, 5.73753, 4.456388], [8.867284, 2.251639, 13.750378], [3.175175, -2.664543, 14.447926], [8.738376, 5.129334, 13.587198], [1.918299, 0.754344, 13.545463], [9.449161, -2.543741, 12.796363], [1.894389, 3.635264, 13.537487], [9.072089, 0.265632, 12.040429], [2.088849, 6.251357, 12.226769], [9.203404, 3.267808, 11.327088], [2.355341, -1.408192, 11.763741], [9.112467, 5.9953, 10.544247], [2.163098, 1.459527, 10.953765], [9.219857, -1.746062, 10.077832], [2.241019, 4.397194, 10.158713], [9.146341, 1.208734, 9.315314], [2.154498, 7.264181, 9.478244], [9.228077, 4.005781, 8.526219], [2.251308, -0.490941, 8.990929], [9.025636, 6.916622, 7.765993], [2.254258, 2.326911, 8.162096], [9.213954, -0.810964, 7.391046], [2.296807, 5.247128, 7.406033], [9.279262, 1.952928, 6.42021], [1.909618, 8.090175, 6.756296], [9.478692, 4.908725, 5.812627], [2.556853, 0.387865, 6.132801], [8.182521, 8.424973, 5.072607], [2.168557, 3.084036, 5.425948], [3.567622, 0.025092, 15.152009], [5.907963, 6.065167, 14.89617], [3.099601, 2.964355, 16.053129], [5.693505, -1.573405, 15.536972], [3.400252, 5.74892, 16.445432], [5.684557, 1.260466, 16.372327], [3.319019, -1.971448, 17.186704], [5.52977, 4.135264, 16.946956], [3.290516, 0.849135, 17.943479], [5.649338, -3.600067, 17.702488], [3.260186, 3.80141, 18.652983], [5.614687, -0.779178, 18.37737], [3.329292, -4.009644, 19.337791], [5.613103, 2.109906, 19.062762], [5.843382, 3.765131, 0.443328], [8.098199, 9.894168, 0.31387], [5.850992, 6.65037, 1.120104], [8.217435, 2.167811, 1.001452], [5.763519, 9.448612, 1.944342], [8.150195, 5.035636, 1.538041], [5.94371, 1.689998, 2.664254], [8.114376, 7.813741, 2.339317], [5.820981, 4.559864, 3.111448], [8.054068, 0.106795, 3.135764], [5.701734, 7.275359, 3.992256], [8.445513, 2.910067, 3.709289], [5.556378, -0.381634, 4.648829], [7.75805, 5.743353, 4.442357], [4.511461, 2.54201, 14.124461], [7.837902, -2.71236, 14.465171], [4.119549, 5.211899, 13.506595], [6.483127, 0.689444, 13.722182], [4.867411, -2.495385, 12.822886], [6.639898, 3.68023, 13.110247], [4.458518, 0.296939, 12.151051], [6.819828, 6.380714, 12.1646], [4.372366, 3.257811, 11.486472], [6.973834, -1.346996, 11.757303], [4.481528, 6.038208, 10.608875], [6.771057, 1.623674, 10.980718], [4.591766, -1.699617, 10.091691], [6.8519, 4.344564, 10.210945], [4.517662, 1.220311, 9.365867], [6.784916, 7.271803, 9.456879], [4.592398, 4.000212, 8.559894], [6.892584, -0.448223, 9.032545], [4.38931, 6.912398, 7.794474], [6.883013, 2.325878, 8.144297], [4.597711, -0.792812, 7.408549], [6.922146, 5.249293, 7.423019], [4.635783, 1.961674, 6.426732], [6.53619, 8.091482, 6.755542], [4.850299, 4.912915, 5.819236], [7.191819, 0.39172, 6.128383], [3.563137, 8.417001, 5.085142], [6.806526, 3.087235, 5.41877]]}}, {"cell": "Σ13(31-40) tilt boundary with one As", "site": "in place of one Ti, 0.5 Å from site 8, 10 neighbours at 2.49–2.88 Å and the next at 3.78", "energy_from_the_grain_eV": -0.418, "k_mesh": [4, 3, 2], "energy_eV": -282841.2846163979, "stress_GPa": [[-3.1524, -0.0105, -0.2813], [-0.0105, -0.0709, 0.4876], [-0.2813, 0.4876, -0.831]], "total_site_moment_bohr_magnetons": 0.0, "start_made_by": "relaxation in the learned potential PET-MAD", "start_angstrom": {"symbols": ["Ti", "Ti", "Ti", "Ti", "Ti", "Ti", "Ti", "Ti", "Ti", "Ti", "Ti", "Ti", "Ti", "Ti", "Ti", "Ti", "Ti", "Ti", "Ti", "Ti", "Ti", "Ti", "Ti", "Ti", "Ti", "Ti", "Ti", "Ti", "Ti", "Ti", "Ti", "Ti", "Ti", "Ti", "Ti", "Ti", "Ti", "Ti", "Ti", "Ti", "Ti", "Ti", "Ti", "Ti", "Ti", "Ti", "Ti", "Ti", "Ti", "Ti", "Ti", "Ti", "Ti", "Ti", "As", "Ti", "Ti", "Ti", "Ti", "Ti", "Ti", "Ti", "Ti", "Ti", "Ti", "Ti", "Ti", "Ti", "Ti", "Ti", "Ti", "Ti", "Ti", "Ti", "Ti", "Ti", "Ti", "Ti", "Ti", "Ti", "Ti", "Ti", "Ti", "Ti", "Ti", "Ti", "Ti", "Ti", "Ti", "Ti", "Ti", "Ti", "Ti", "Ti", "Ti", "Ti", "Ti", "Ti", "Ti", "Ti", "Ti", "Ti", "Ti", "Ti", "Ti", "Ti", "Ti", "Ti", "Ti", "Ti", "Ti", "Ti"], "cell": [[9.2738, 0.0, 0.0], [0.0, 10.582654, 0.0], [2.086605, -4.938572, 19.524311]], "positions": [[8.280264, -0.010208, 15.117715], [10.506464, 6.084449, 14.897261], [7.608595, 2.866585, 15.824303], [10.346149, -1.562571, 15.51903], [7.992365, 5.706041, 16.452757], [10.252889, 1.184676, 16.411677], [7.942661, -1.97728, 17.21441], [10.086553, 4.070382, 16.866893], [7.897126, 0.824005, 17.998784], [10.276345, -3.644536, 17.619823], [7.818597, 3.703125, 18.5377], [10.217858, -0.83069, 18.407062], [7.943344, -4.013553, 19.296764], [10.204281, 2.079263, 19.094961], [1.168132, 3.787083, 0.534365], [3.426705, 9.843735, 0.197439], [1.156112, 6.662948, 1.216346], [3.541693, 2.076752, 0.976175], [1.111371, 9.562321, 1.812476], [3.475081, 4.997095, 1.642215], [1.279413, 1.762603, 2.664755], [3.334579, 7.812885, 2.474834], [1.072297, 4.7354, 3.233396], [3.357467, 0.116807, 3.116375], [0.918144, 7.383681, 4.426219], [3.779925, 2.910992, 3.700628], [0.84559, -0.356159, 4.504425], [3.099502, 5.780398, 4.473676], [9.236153, 2.583574, 14.115913], [3.225703, -2.700871, 14.473424], [8.82309, 5.269966, 13.468743], [1.940636, 0.782886, 13.70248], [9.513435, -2.46251, 12.786276], [2.126702, 3.711029, 13.092515], [9.121584, 0.340512, 12.134019], [2.195535, 6.438789, 12.172808], [9.158333, 3.226343, 11.394101], [2.376703, -1.273739, 11.767963], [9.140723, 6.006462, 10.60409], [2.171448, 1.601264, 10.98311], [9.286427, -1.734954, 10.0498], [2.257501, 4.394317, 10.183669], [9.173985, 1.127018, 9.306637], [2.197225, 7.237703, 9.532044], [9.254907, 3.921821, 8.580244], [2.277355, -0.451125, 8.969076], [9.143945, 6.771343, 7.898165], [2.261219, 2.317402, 8.148616], [9.238821, -0.987979, 7.182089], [2.339583, 5.219452, 7.381808], [9.26269, 1.841884, 6.436405], [2.091925, 8.080082, 6.963831], [9.423589, 4.813482, 5.900004], [2.549338, 0.352621, 6.11687], [7.870231, 8.78622, 4.735176], [2.124618, 3.045431, 5.409826], [3.635631, -0.00763, 15.132386], [5.863783, 6.089964, 14.904238], [2.970666, 2.872274, 15.835681], [5.709697, -1.553439, 15.529887], [3.356077, 5.708028, 16.465752], [5.6178, 1.18935, 16.428174], [3.308455, -1.982882, 17.220894], [5.446945, 4.06406, 16.884368], [3.270581, 0.835832, 18.007267], [5.650491, -3.647814, 17.635975], [3.177024, 3.707111, 18.566874], [5.570973, -0.838375, 18.426861], [3.297702, -3.990384, 19.277496], [5.555774, 2.094672, 19.138532], [5.798856, 3.75772, 0.490192], [8.055046, 9.858438, 0.209847], [5.778326, 6.688562, 1.181925], [8.181904, 2.152719, 0.961289], [5.664041, 9.468541, 1.815427], [8.089616, 5.054872, 1.607474], [5.905706, 1.718724, 2.649526], [8.111493, 7.891214, 2.29983], [5.81025, 4.592887, 3.184298], [7.99554, 0.152881, 2.975917], [5.64962, 7.315102, 3.970531], [8.413793, 2.920952, 3.707993], [5.496314, -0.35214, 4.57593], [7.772873, 5.875523, 4.552297], [4.604781, 2.589853, 14.131303], [7.855618, -2.698134, 14.467682], [4.193326, 5.271965, 13.467168], [6.590728, 0.782578, 13.70015], [4.88162, -2.45422, 12.79251], [6.759315, 3.713098, 13.088871], [4.472585, 0.362316, 12.163814], [6.827513, 6.453715, 12.177468], [4.514881, 3.24033, 11.398266], [7.014566, -1.269689, 11.732903], [4.531507, 6.020878, 10.598353], [6.82236, 1.582322, 10.984351], [4.637795, -1.699306, 10.073327], [6.890744, 4.370424, 10.206824], [4.547705, 1.173191, 9.366474], [6.833035, 7.284958, 9.481037], [4.592971, 3.968224, 8.559242], [6.971715, -0.493922, 8.906432], [4.468415, 6.874973, 7.849741], [6.884918, 2.334655, 8.15078], [4.684759, -0.801565, 7.356666], [6.943774, 5.193803, 7.516753], [4.624475, 1.959425, 6.409769], [6.650552, 7.942219, 6.775842], [4.890346, 4.958489, 5.829935], [7.166629, 0.401341, 6.103433], [3.574966, 8.378097, 5.166126], [6.798966, 3.093097, 5.422976]]}, "relaxed_by_dft_angstrom": {"symbols": ["Ti", "Ti", "Ti", "Ti", "Ti", "Ti", "Ti", "Ti", "Ti", "Ti", "Ti", "Ti", "Ti", "Ti", "Ti", "Ti", "Ti", "Ti", "Ti", "Ti", "Ti", "Ti", "Ti", "Ti", "Ti", "Ti", "Ti", "Ti", "Ti", "Ti", "Ti", "Ti", "Ti", "Ti", "Ti", "Ti", "Ti", "Ti", "Ti", "Ti", "Ti", "Ti", "Ti", "Ti", "Ti", "Ti", "Ti", "Ti", "Ti", "Ti", "Ti", "Ti", "Ti", "Ti", "As", "Ti", "Ti", "Ti", "Ti", "Ti", "Ti", "Ti", "Ti", "Ti", "Ti", "Ti", "Ti", "Ti", "Ti", "Ti", "Ti", "Ti", "Ti", "Ti", "Ti", "Ti", "Ti", "Ti", "Ti", "Ti", "Ti", "Ti", "Ti", "Ti", "Ti", "Ti", "Ti", "Ti", "Ti", "Ti", "Ti", "Ti", "Ti", "Ti", "Ti", "Ti", "Ti", "Ti", "Ti", "Ti", "Ti", "Ti", "Ti", "Ti", "Ti", "Ti", "Ti", "Ti", "Ti", "Ti", "Ti", "Ti"], "cell": [[9.2738, 0.0, 0.0], [0.0, 10.582654, 0.0], [2.086605, -4.938572, 19.524311]], "positions": [[8.255693, -0.00171, 15.15549], [10.530869, 6.081218, 14.889276], [7.603976, 2.887831, 15.817386], [10.334029, -1.569139, 15.488401], [7.993616, 5.727083, 16.464309], [10.25533, 1.198511, 16.423003], [7.941517, -1.956395, 17.207236], [10.089366, 4.076921, 16.856245], [7.903199, 0.843211, 18.021302], [10.274102, -3.617978, 17.633383], [7.82748, 3.719491, 18.531674], [10.218077, -0.816117, 18.386428], [7.93896, -4.011801, 19.29569], [10.211718, 2.098406, 19.103984], [1.164258, 3.757605, 0.512987], [3.442612, 9.853025, 0.208982], [1.16555, 6.645666, 1.201688], [3.546996, 2.093578, 0.963916], [1.105385, 9.578409, 1.818083], [3.4658, 4.990843, 1.616116], [1.296288, 1.787255, 2.665644], [3.317599, 7.827649, 2.478181], [1.069569, 4.724242, 3.235673], [3.388894, 0.122067, 3.102768], [0.904362, 7.362657, 4.452912], [3.793341, 2.908327, 3.717579], [0.877684, -0.362071, 4.47016], [3.108611, 5.776244, 4.437048], [9.236268, 2.574909, 14.12101], [3.228507, -2.691037, 14.478481], [8.810724, 5.260658, 13.502028], [1.957466, 0.796423, 13.699255], [9.494145, -2.484103, 12.765347], [2.122099, 3.714024, 13.073434], [9.120023, 0.320673, 12.145048], [2.206641, 6.42563, 12.177941], [9.171428, 3.206723, 11.391691], [2.363027, -1.279035, 11.754732], [9.151718, 5.982826, 10.624913], [2.182401, 1.577574, 10.985682], [9.277927, -1.742189, 10.041102], [2.265942, 4.382925, 10.169916], [9.173977, 1.143491, 9.334107], [2.204535, 7.216241, 9.543682], [9.256996, 3.947078, 8.557769], [2.268842, -0.461827, 8.948291], [9.154212, 6.77644, 7.908649], [2.26113, 2.318148, 8.141631], [9.248214, -0.948349, 7.159563], [2.350431, 5.242343, 7.34395], [9.252502, 1.834903, 6.440374], [2.069098, 8.06646, 6.962403], [9.40082, 4.799271, 5.906346], [2.518695, 0.334955, 6.106857], [7.896379, 8.730586, 4.776534], [2.125378, 3.023116, 5.405207], [3.60945, 0.004433, 15.168968], [5.88242, 6.083565, 14.903582], [2.966757, 2.890118, 15.827678], [5.69693, -1.556184, 15.50106], [3.347697, 5.726859, 16.477927], [5.62401, 1.201475, 16.43139], [3.309582, -1.965143, 17.20809], [5.445772, 4.07366, 16.873227], [3.278807, 0.852954, 18.022844], [5.649072, -3.634416, 17.639766], [3.195083, 3.714313, 18.563763], [5.569255, -0.818879, 18.404836], [3.299582, -3.985587, 19.281209], [5.570869, 2.109063, 19.138257], [5.802298, 3.751992, 0.477733], [8.072689, 9.866469, 0.176289], [5.779229, 6.695328, 1.201418], [8.179319, 2.137478, 0.965793], [5.701937, 9.467083, 1.794244], [8.087982, 5.046067, 1.586903], [5.908454, 1.736929, 2.641953], [8.132742, 7.852722, 2.31847], [5.78912, 4.61249, 3.16623], [7.990893, 0.141034, 3.005331], [5.638358, 7.359864, 4.020881], [8.387054, 2.941369, 3.707325], [5.473762, -0.31742, 4.607184], [7.726651, 5.870201, 4.537709], [4.610256, 2.579095, 14.132391], [7.854071, -2.68706, 14.474658], [4.1815, 5.25777, 13.501576], [6.609304, 0.784652, 13.697942], [4.862602, -2.475986, 12.778803], [6.759953, 3.718947, 13.062585], [4.471014, 0.337631, 12.182605], [6.836671, 6.439363, 12.190532], [4.518941, 3.226281, 11.399207], [7.005996, -1.275525, 11.720646], [4.550454, 6.003537, 10.616932], [6.822897, 1.570018, 11.002803], [4.625848, -1.701142, 10.079726], [6.896361, 4.34643, 10.193226], [4.544323, 1.167049, 9.374136], [6.843748, 7.268557, 9.50381], [4.59409, 3.969964, 8.554699], [6.956386, -0.495659, 8.906246], [4.47514, 6.872989, 7.891228], [6.889738, 2.328457, 8.145945], [4.656008, -0.82999, 7.368529], [6.933402, 5.228739, 7.502149], [4.628612, 1.960265, 6.440218], [6.662502, 7.946705, 6.788753], [4.899532, 4.967953, 5.817445], [7.15796, 0.357903, 6.047582], [3.555798, 8.380141, 5.161978], [6.795165, 3.085722, 5.429321]]}}, {"cell": "Σ13(31-40) tilt boundary with one As", "site": "in place of one Ti, 0.1 Å from site 10, 12 neighbours at 2.66–3.17 Å and the next at 4.07", "energy_from_the_grain_eV": -0.311, "k_mesh": [4, 3, 2], "energy_eV": -282841.16051932686, "stress_GPa": [[-2.9255, -0.1172, -0.1929], [-0.1172, -0.2665, -0.1348], [-0.1929, -0.1348, -0.2418]], "total_site_moment_bohr_magnetons": 0.0, "start_made_by": "relaxation in the learned potential PET-MAD", "start_angstrom": {"symbols": ["Ti", "Ti", "Ti", "Ti", "Ti", "Ti", "Ti", "Ti", "Ti", "Ti", "Ti", "Ti", "Ti", "Ti", "Ti", "Ti", "Ti", "Ti", "Ti", "Ti", "Ti", "Ti", "As", "Ti", "Ti", "Ti", "Ti", "Ti", "Ti", "Ti", "Ti", "Ti", "Ti", "Ti", "Ti", "Ti", "Ti", "Ti", "Ti", "Ti", "Ti", "Ti", "Ti", "Ti", "Ti", "Ti", "Ti", "Ti", "Ti", "Ti", "Ti", "Ti", "Ti", "Ti", "Ti", "Ti", "Ti", "Ti", "Ti", "Ti", "Ti", "Ti", "Ti", "Ti", "Ti", "Ti", "Ti", "Ti", "Ti", "Ti", "Ti", "Ti", "Ti", "Ti", "Ti", "Ti", "Ti", "Ti", "Ti", "Ti", "Ti", "Ti", "Ti", "Ti", "Ti", "Ti", "Ti", "Ti", "Ti", "Ti", "Ti", "Ti", "Ti", "Ti", "Ti", "Ti", "Ti", "Ti", "Ti", "Ti", "Ti", "Ti", "Ti", "Ti", "Ti", "Ti", "Ti", "Ti", "Ti", "Ti", "Ti", "Ti"], "cell": [[9.2738, 0.0, 0.0], [0.0, 10.582654, 0.0], [2.086605, -4.938572, 19.524311]], "positions": [[8.283171, -0.017757, 15.124747], [10.495695, 6.082788, 14.903393], [7.590919, 2.8383, 15.833356], [10.340638, -1.572004, 15.570436], [7.988732, 5.658971, 16.446189], [10.261928, 1.161447, 16.448135], [7.940558, -2.042101, 17.235874], [10.089743, 4.036158, 16.894446], [7.906243, 0.754613, 17.986037], [10.291521, -3.691407, 17.638217], [7.831825, 3.608769, 18.577366], [10.222791, -0.894013, 18.457471], [7.945424, -4.115177, 19.242517], [10.223594, 1.997251, 19.130697], [1.151328, 3.63312, 0.600355], [3.437925, 9.782182, 0.223663], [1.182297, 6.566127, 1.25884], [3.59392, 1.99794, 0.952677], [1.108916, 9.391569, 1.893836], [3.461565, 4.911463, 1.653175], [1.323704, 1.705722, 2.650682], [3.488186, 7.823834, 2.355645], [1.133713, 4.551329, 3.205557], [3.392052, 0.063972, 3.089941], [1.051664, 7.274098, 3.974181], [3.835198, 2.838793, 3.694001], [0.912201, -0.369882, 4.618835], [3.153164, 5.800081, 4.390207], [9.231879, 2.608257, 14.124199], [3.211631, -2.720488, 14.495609], [8.822761, 5.30045, 13.443922], [1.928803, 0.784723, 13.744687], [9.513317, -2.420272, 12.826699], [2.118673, 3.738942, 13.097964], [9.105071, 0.412941, 12.154127], [2.172165, 6.479602, 12.126945], [9.146262, 3.338106, 11.381089], [2.370807, -1.249897, 11.785226], [9.129524, 6.108192, 10.527068], [2.16144, 1.664384, 11.024915], [9.248977, -1.637976, 10.120284], [2.243033, 4.452549, 10.146582], [9.156275, 1.276984, 9.37727], [2.147735, 7.360534, 9.410347], [9.23501, 4.057352, 8.499792], [2.268422, -0.385879, 9.007635], [9.03158, 6.954375, 7.745067], [2.253174, 2.399092, 8.132105], [9.230891, -0.754211, 7.414027], [2.287204, 5.30966, 7.34918], [9.282858, 1.985039, 6.415807], [1.866111, 8.144399, 6.697396], [9.467941, 4.910719, 5.771774], [2.556826, 0.449701, 6.092344], [8.217007, 8.433523, 5.093791], [2.158097, 3.146383, 5.382981], [3.631217, -0.016768, 15.145495], [5.846888, 6.093514, 14.904326], [2.965637, 2.835428, 15.84971], [5.705088, -1.554856, 15.571779], [3.345036, 5.653334, 16.476746], [5.578844, 1.17883, 16.457013], [3.3064, -2.036753, 17.258808], [5.461281, 4.052958, 16.896778], [3.268551, 0.731295, 18.07178], [5.63941, -3.690318, 17.632464], [3.204177, 3.599916, 18.588091], [5.568158, -0.892216, 18.466789], [3.31445, -4.083157, 19.329163], [5.569929, 1.99886, 19.12851], [5.808501, 3.690622, 0.508185], [8.087137, 9.771858, 0.197585], [5.802319, 6.569934, 1.17521], [8.147937, 1.970661, 0.955868], [5.751091, 9.462068, 1.853865], [8.123537, 4.935624, 1.652185], [5.957788, 1.661475, 2.689654], [8.049172, 7.802807, 2.343688], [5.782578, 4.553794, 3.163469], [8.044547, 0.042402, 3.093522], [5.688476, 7.312851, 4.040795], [8.436705, 2.841411, 3.641405], [5.541568, -0.381733, 4.613374], [7.747214, 5.771969, 4.441648], [4.594323, 2.610208, 14.127048], [7.842692, -2.712517, 14.483082], [4.179297, 5.302412, 13.453333], [6.564794, 0.790899, 13.747679], [4.873583, -2.418366, 12.831885], [6.753427, 3.743905, 13.097948], [4.466954, 0.415441, 12.161144], [6.805567, 6.482122, 12.128931], [4.507064, 3.344188, 11.379937], [7.006436, -1.247696, 11.792429], [4.492775, 6.108182, 10.523904], [6.79822, 1.66534, 11.025685], [4.610779, -1.638175, 10.12087], [6.884421, 4.44951, 10.158211], [4.511241, 1.27307, 9.385745], [6.785649, 7.361322, 9.422273], [4.598253, 4.061636, 8.517255], [6.905427, -0.378422, 9.017998], [4.380582, 6.977243, 7.734175], [6.883514, 2.376699, 8.153277], [4.59749, -0.750787, 7.417559], [6.936149, 5.318984, 7.380818], [4.637188, 1.964089, 6.427487], [6.531603, 8.159909, 6.735224], [4.817759, 4.905999, 5.824015], [7.214382, 0.431463, 6.079675], [3.537487, 8.459821, 5.082883], [6.815711, 3.128823, 5.439549]]}, "relaxed_by_dft_angstrom": {"symbols": ["Ti", "Ti", "Ti", "Ti", "Ti", "Ti", "Ti", "Ti", "Ti", "Ti", "Ti", "Ti", "Ti", "Ti", "Ti", "Ti", "Ti", "Ti", "Ti", "Ti", "Ti", "Ti", "As", "Ti", "Ti", "Ti", "Ti", "Ti", "Ti", "Ti", "Ti", "Ti", "Ti", "Ti", "Ti", "Ti", "Ti", "Ti", "Ti", "Ti", "Ti", "Ti", "Ti", "Ti", "Ti", "Ti", "Ti", "Ti", "Ti", "Ti", "Ti", "Ti", "Ti", "Ti", "Ti", "Ti", "Ti", "Ti", "Ti", "Ti", "Ti", "Ti", "Ti", "Ti", "Ti", "Ti", "Ti", "Ti", "Ti", "Ti", "Ti", "Ti", "Ti", "Ti", "Ti", "Ti", "Ti", "Ti", "Ti", "Ti", "Ti", "Ti", "Ti", "Ti", "Ti", "Ti", "Ti", "Ti", "Ti", "Ti", "Ti", "Ti", "Ti", "Ti", "Ti", "Ti", "Ti", "Ti", "Ti", "Ti", "Ti", "Ti", "Ti", "Ti", "Ti", "Ti", "Ti", "Ti", "Ti", "Ti", "Ti", "Ti"], "cell": [[9.2738, 0.0, 0.0], [0.0, 10.582654, 0.0], [2.086605, -4.938572, 19.524311]], "positions": [[8.290755, -0.01225, 15.111272], [10.501965, 6.089841, 14.900378], [7.589192, 2.84067, 15.83699], [10.336088, -1.566006, 15.570366], [7.984978, 5.663865, 16.440453], [10.258942, 1.165482, 16.453915], [7.933732, -2.027514, 17.232727], [10.087736, 4.042263, 16.882343], [7.9042, 0.758904, 17.988848], [10.275926, -3.694592, 17.638956], [7.834017, 3.630224, 18.570229], [10.216238, -0.89622, 18.452396], [7.936797, -4.104976, 19.264417], [10.217334, 2.00939, 19.130639], [1.156442, 3.620163, 0.595193], [3.432562, 9.793606, 0.219036], [1.163984, 6.586108, 1.26062], [3.58013, 2.003527, 0.942684], [1.093861, 9.403496, 1.89314], [3.45683, 4.967196, 1.659367], [1.314703, 1.675093, 2.66395], [3.48265, 7.82076, 2.363382], [1.131825, 4.53649, 3.192444], [3.395794, 0.059609, 3.0857], [1.05872, 7.260751, 3.959238], [3.77893, 2.859343, 3.675779], [0.915452, -0.384005, 4.623279], [3.145624, 5.788431, 4.421547], [9.232218, 2.609983, 14.123786], [3.214402, -2.714843, 14.498181], [8.823983, 5.302926, 13.44632], [1.926346, 0.79478, 13.748506], [9.514752, -2.419823, 12.828688], [2.121737, 3.749033, 13.09677], [9.112036, 0.419243, 12.152077], [2.175857, 6.483075, 12.127737], [9.153283, 3.341991, 11.38359], [2.372073, -1.240835, 11.787285], [9.139725, 6.104716, 10.525177], [2.173269, 1.670213, 11.018313], [9.24915, -1.644663, 10.123407], [2.247163, 4.452988, 10.144054], [9.163829, 1.272023, 9.380707], [2.157452, 7.364738, 9.416256], [9.233588, 4.040868, 8.508977], [2.270275, -0.389411, 9.00784], [9.046159, 6.946744, 7.754193], [2.27489, 2.382073, 8.132656], [9.236395, -0.770866, 7.420406], [2.283571, 5.289288, 7.368013], [9.289627, 1.956227, 6.454518], [1.865236, 8.13511, 6.683943], [9.480655, 4.905256, 5.751583], [2.569992, 0.440321, 6.075102], [8.232152, 8.415534, 5.105371], [2.142333, 3.144244, 5.356553], [3.633892, -0.017747, 15.144996], [5.854948, 6.094052, 14.901263], [2.962787, 2.842705, 15.851063], [5.702859, -1.556269, 15.564062], [3.344174, 5.662099, 16.472505], [5.580041, 1.174842, 16.457348], [3.304386, -2.032789, 17.245392], [5.456826, 4.051169, 16.889852], [3.263778, 0.740257, 18.070152], [5.641237, -3.691413, 17.638155], [3.190596, 3.623612, 18.572688], [5.561133, -0.877264, 18.458961], [3.300499, -4.090434, 19.307639], [5.569677, 2.027867, 19.127656], [5.782936, 3.695727, 0.508243], [8.075219, 9.783938, 0.220073], [5.801895, 6.568138, 1.173342], [8.141952, 1.994236, 0.968228], [5.733068, 9.455339, 1.854913], [8.101582, 4.913953, 1.637624], [5.939706, 1.6673, 2.699928], [8.035849, 7.818629, 2.342546], [5.777002, 4.539331, 3.155652], [8.028626, 0.02728, 3.094758], [5.695752, 7.27656, 4.05562], [8.438124, 2.818012, 3.673029], [5.548001, -0.405708, 4.612344], [7.781369, 5.75353, 4.422446], [4.592535, 2.607644, 14.125081], [7.846912, -2.710043, 14.483339], [4.183009, 5.304525, 13.455981], [6.559141, 0.79238, 13.75323], [4.873468, -2.41921, 12.828325], [6.756425, 3.749364, 13.099386], [4.475063, 0.4202, 12.162559], [6.81074, 6.483535, 12.126491], [4.512986, 3.348463, 11.380912], [7.009377, -1.241496, 11.796701], [4.498227, 6.108361, 10.528439], [6.805668, 1.674514, 11.019493], [4.61571, -1.636419, 10.120008], [6.891744, 4.456707, 10.155235], [4.520859, 1.265888, 9.384815], [6.789759, 7.362438, 9.422157], [4.608464, 4.06656, 8.521884], [6.912518, -0.378471, 9.016926], [4.383393, 6.973233, 7.733225], [6.879535, 2.374287, 8.149336], [4.602497, -0.74717, 7.428138], [6.944621, 5.323345, 7.375072], [4.640821, 1.969061, 6.388073], [6.535499, 8.151194, 6.740597], [4.809803, 4.911811, 5.840267], [7.215855, 0.419593, 6.079115], [3.564808, 8.447464, 5.11249], [6.843581, 3.119196, 5.440184]]}}, {"cell": "Σ13(31-40) tilt boundary with one As", "site": "interstitial, 9 neighbours at 2.51–2.82 Å and the next at 3.44", "energy_from_the_grain_eV": -0.013, "k_mesh": [4, 3, 2], "energy_eV": -285345.18978356995, "stress_GPa": [[-3.799, -0.1187, 0.0336], [-0.1187, -1.4751, -0.0502], [0.0336, -0.0502, -2.0195]], "total_site_moment_bohr_magnetons": 0.0, "start_made_by": "relaxation in the learned potential PET-MAD", "start_angstrom": {"symbols": ["Ti", "Ti", "Ti", "Ti", "Ti", "Ti", "Ti", "Ti", "Ti", "Ti", "Ti", "Ti", "Ti", "Ti", "Ti", "Ti", "Ti", "Ti", "Ti", "Ti", "Ti", "Ti", "Ti", "Ti", "Ti", "Ti", "Ti", "Ti", "Ti", "Ti", "Ti", "Ti", "Ti", "Ti", "Ti", "Ti", "Ti", "Ti", "Ti", "Ti", "Ti", "Ti", "Ti", "Ti", "Ti", "Ti", "Ti", "Ti", "Ti", "Ti", "Ti", "Ti", "Ti", "Ti", "Ti", "Ti", "Ti", "Ti", "Ti", "Ti", "Ti", "Ti", "Ti", "Ti", "Ti", "Ti", "Ti", "Ti", "Ti", "Ti", "Ti", "Ti", "Ti", "Ti", "Ti", "Ti", "Ti", "Ti", "Ti", "Ti", "Ti", "Ti", "Ti", "Ti", "Ti", "Ti", "Ti", "Ti", "Ti", "Ti", "Ti", "Ti", "Ti", "Ti", "Ti", "Ti", "Ti", "Ti", "Ti", "Ti", "Ti", "Ti", "Ti", "Ti", "Ti", "Ti", "Ti", "Ti", "Ti", "Ti", "Ti", "Ti", "As"], "cell": [[9.2738, 0.0, 0.0], [0.0, 10.582654, 0.0], [2.086605, -4.938572, 19.524311]], "positions": [[8.236798, 0.037932, 15.084294], [10.44673, 6.285991, 14.928016], [7.637712, 2.886524, 15.783899], [10.276478, -1.427161, 15.532646], [8.049381, 5.657443, 16.376773], [10.225974, 1.28874, 16.461439], [7.922143, -2.026457, 17.178477], [10.19589, 4.134302, 17.306116], [7.899083, 0.804594, 17.942599], [10.254048, -3.596194, 17.716265], [7.821959, 3.657181, 18.583027], [10.189555, -0.825678, 18.413051], [7.954669, -4.106199, 19.282359], [10.24448, 2.046582, 19.165414], [1.156418, 3.654279, 0.46698], [3.467596, 9.819564, 0.300477], [1.18623, 6.543901, 1.199882], [3.55728, 2.049307, 0.99321], [1.126299, 9.379139, 1.947823], [3.487639, 4.928479, 1.562394], [1.292052, 1.601009, 2.666384], [3.450342, 7.741249, 2.351818], [1.163677, 4.467242, 3.128895], [3.410901, 0.028471, 3.140796], [1.057953, 7.21662, 4.039544], [3.801975, 2.829738, 3.693368], [0.914347, -0.442933, 4.646578], [3.152066, 5.692206, 4.385654], [9.933118, 3.579594, 14.661992], [3.124389, -2.617318, 14.448863], [8.817952, 5.479175, 13.274883], [1.603603, 0.986346, 13.647552], [9.479273, -2.352955, 12.823256], [2.271358, 3.752524, 12.680368], [9.101128, 0.219705, 11.833427], [2.107043, 6.557185, 12.096473], [9.284396, 3.272684, 11.332266], [2.292745, -1.19005, 11.773301], [9.139865, 6.043006, 10.467071], [2.216932, 1.663448, 10.886975], [9.207918, -1.825637, 10.058664], [2.286519, 4.4309, 10.035288], [9.154144, 1.258732, 9.314132], [2.162752, 7.301206, 9.37283], [9.245797, 3.993848, 8.468943], [2.234124, -0.433882, 8.999964], [9.029073, 6.888348, 7.735452], [2.2744, 2.346455, 8.088588], [9.216798, -0.829224, 7.391481], [2.30286, 5.272032, 7.30159], [9.275062, 1.902833, 6.412982], [1.884641, 8.103327, 6.728424], [9.461185, 4.855302, 5.794541], [2.565416, 0.362894, 6.115698], [8.180883, 8.369181, 5.097275], [2.166506, 3.032397, 5.393441], [3.581945, 0.082001, 15.06218], [5.808096, 6.130387, 14.924415], [3.027116, 2.864251, 16.040982], [5.603854, -1.588045, 15.624757], [3.318601, 5.710638, 16.501942], [5.577078, 1.21807, 16.376446], [3.255771, -2.031711, 17.208917], [5.502066, 4.120764, 16.890356], [3.267152, 0.750098, 17.990959], [5.642593, -3.690022, 17.679878], [3.263933, 3.669876, 18.700689], [5.569732, -0.886343, 18.413382], [3.298008, -4.089121, 19.311137], [5.590466, 2.040728, 19.080808], [5.807917, 3.667632, 0.445409], [8.084766, 9.802292, 0.383564], [5.806727, 6.56665, 1.1631], [8.179911, 2.063618, 1.022336], [5.748938, 9.377832, 1.925455], [8.117142, 4.931007, 1.605518], [5.929034, 1.603137, 2.662304], [8.085971, 7.742532, 2.397389], [5.791249, 4.477739, 3.127357], [8.035919, 0.024292, 3.16639], [5.691279, 7.226733, 4.025748], [8.436954, 2.826351, 3.713793], [5.547958, -0.439881, 4.652147], [7.773063, 5.686095, 4.416277], [4.491674, 2.650938, 14.073534], [7.759038, -2.654493, 14.446085], [4.057868, 5.380135, 13.518058], [6.219555, 0.579382, 13.771066], [4.806515, -2.38842, 12.830428], [6.652359, 3.903083, 13.114107], [4.373555, 0.433558, 12.084661], [6.777599, 6.539365, 12.077134], [4.601923, 3.311235, 11.301053], [6.891904, -1.270403, 11.711277], [4.478104, 6.049164, 10.595601], [6.81214, 1.678982, 11.088404], [4.560248, -1.685729, 10.105728], [6.935788, 4.423129, 10.183481], [4.549038, 1.206109, 9.331629], [6.736909, 7.277499, 9.387604], [4.628588, 4.042944, 8.50152], [6.918452, -0.420896, 9.051692], [4.388358, 6.899229, 7.738243], [6.878586, 2.352109, 8.165963], [4.591454, -0.828852, 7.419449], [6.94113, 5.260144, 7.351607], [4.645646, 1.914541, 6.408488], [6.530732, 8.096249, 6.747833], [4.829296, 4.858934, 5.807171], [7.186219, 0.368946, 6.1469], [3.548369, 8.374672, 5.083074], [6.809464, 3.045531, 5.422558], [8.315175, 2.059597, 13.385484]]}, "relaxed_by_dft_angstrom": {"symbols": ["Ti", "Ti", "Ti", "Ti", "Ti", "Ti", "Ti", "Ti", "Ti", "Ti", "Ti", "Ti", "Ti", "Ti", "Ti", "Ti", "Ti", "Ti", "Ti", "Ti", "Ti", "Ti", "Ti", "Ti", "Ti", "Ti", "Ti", "Ti", "Ti", "Ti", "Ti", "Ti", "Ti", "Ti", "Ti", "Ti", "Ti", "Ti", "Ti", "Ti", "Ti", "Ti", "Ti", "Ti", "Ti", "Ti", "Ti", "Ti", "Ti", "Ti", "Ti", "Ti", "Ti", "Ti", "Ti", "Ti", "Ti", "Ti", "Ti", "Ti", "Ti", "Ti", "Ti", "Ti", "Ti", "Ti", "Ti", "Ti", "Ti", "Ti", "Ti", "Ti", "Ti", "Ti", "Ti", "Ti", "Ti", "Ti", "Ti", "Ti", "Ti", "Ti", "Ti", "Ti", "Ti", "Ti", "Ti", "Ti", "Ti", "Ti", "Ti", "Ti", "Ti", "Ti", "Ti", "Ti", "Ti", "Ti", "Ti", "Ti", "Ti", "Ti", "Ti", "Ti", "Ti", "Ti", "Ti", "Ti", "Ti", "Ti", "Ti", "Ti", "As"], "cell": [[9.2738, 0.0, 0.0], [0.0, 10.582654, 0.0], [2.086605, -4.938572, 19.524311]], "positions": [[8.250543, 0.029206, 15.016053], [10.435072, 6.432875, 14.883341], [7.599682, 2.884374, 15.780499], [10.283679, -1.36372, 15.519999], [8.041733, 5.613169, 16.303793], [10.207736, 1.287438, 16.455289], [7.926273, -2.034243, 17.156803], [10.121586, 4.087897, 17.231443], [7.895823, 0.783022, 17.941749], [10.223651, -3.635392, 17.725741], [7.773109, 3.649388, 18.589325], [10.188796, -0.830383, 18.408017], [7.927786, -4.124482, 19.285158], [10.228748, 2.040823, 19.166856], [1.139972, 3.640783, 0.473785], [3.435508, 9.810338, 0.310705], [1.173223, 6.547383, 1.2068], [3.551563, 2.048393, 0.987638], [1.099062, 9.375588, 1.949227], [3.476326, 4.914592, 1.555556], [1.286057, 1.601293, 2.652157], [3.434381, 7.735458, 2.366694], [1.154521, 4.473382, 3.132127], [3.400539, 0.026871, 3.139194], [1.053181, 7.216441, 4.062217], [3.792916, 2.821082, 3.688676], [0.917825, -0.44297, 4.637127], [3.159115, 5.679513, 4.378811], [9.971057, 3.729871, 14.720961], [3.115707, -2.519184, 14.427566], [8.809691, 5.493673, 13.241291], [1.652506, 1.027488, 13.656634], [9.484933, -2.356548, 12.788538], [2.246368, 3.830849, 12.679499], [9.131071, 0.236891, 11.875386], [2.155209, 6.585346, 12.086163], [9.282168, 3.257722, 11.318601], [2.320276, -1.169016, 11.784036], [9.194261, 6.029929, 10.463268], [2.238532, 1.654972, 10.887477], [9.232666, -1.802125, 10.040548], [2.31334, 4.415868, 10.013145], [9.180039, 1.251198, 9.285983], [2.188136, 7.310411, 9.374055], [9.280295, 3.987521, 8.447712], [2.256207, -0.423632, 8.983775], [9.045471, 6.89294, 7.742314], [2.299773, 2.339043, 8.06788], [9.224128, -0.826314, 7.379396], [2.318085, 5.280898, 7.297836], [9.286666, 1.903976, 6.392974], [1.911714, 8.101602, 6.740054], [9.459924, 4.854261, 5.802127], [2.570513, 0.35175, 6.104875], [8.182151, 8.359149, 5.107981], [2.173589, 3.026407, 5.384176], [3.568942, 0.107271, 15.126804], [5.795983, 6.138093, 14.912302], [2.983857, 2.839461, 16.006018], [5.612141, -1.565395, 15.631102], [3.258863, 5.667327, 16.493434], [5.55417, 1.246184, 16.427636], [3.226843, -2.066665, 17.202212], [5.459376, 4.125855, 16.876417], [3.256452, 0.736124, 18.010711], [5.644328, -3.699789, 17.649233], [3.234443, 3.653542, 18.680581], [5.556716, -0.89997, 18.399609], [3.287109, -4.102723, 19.30228], [5.571889, 2.023514, 19.093103], [5.802987, 3.650158, 0.437246], [8.062861, 9.795376, 0.383032], [5.795405, 6.558784, 1.169381], [8.173294, 2.0471, 1.017003], [5.722096, 9.361411, 1.933076], [8.10172, 4.927361, 1.595292], [5.918183, 1.595902, 2.645228], [8.07345, 7.734622, 2.410314], [5.784732, 4.464714, 3.125439], [8.025179, 0.026429, 3.171673], [5.687678, 7.211657, 4.03731], [8.424834, 2.826957, 3.701426], [5.547661, -0.449097, 4.644304], [7.769446, 5.672716, 4.419607], [4.499571, 2.697808, 14.103424], [7.755474, -2.663881, 14.447003], [3.954302, 5.417936, 13.601412], [6.2476, 0.64195, 13.797763], [4.847871, -2.411032, 12.845814], [6.604279, 3.929072, 13.16175], [4.410115, 0.412554, 12.141786], [6.782578, 6.496058, 12.08902], [4.610159, 3.291643, 11.314877], [6.916118, -1.286245, 11.728268], [4.499325, 6.016389, 10.588366], [6.845121, 1.65068, 11.102867], [4.567048, -1.697656, 10.119421], [6.957353, 4.422618, 10.165134], [4.565758, 1.205018, 9.359512], [6.759986, 7.295521, 9.418696], [4.653719, 4.015989, 8.485029], [6.918186, -0.427216, 9.038999], [4.415336, 6.883351, 7.758592], [6.898367, 2.351684, 8.162095], [4.595704, -0.832464, 7.421933], [6.955282, 5.263338, 7.369309], [4.66282, 1.897216, 6.404348], [6.545929, 8.090987, 6.761623], [4.834116, 4.843004, 5.813896], [7.185188, 0.358475, 6.14817], [3.560394, 8.359795, 5.091957], [6.808101, 3.034703, 5.421129], [8.399167, 2.084936, 13.414365]]}}, {"cell": "clean (10-11) twin boundary", "k_mesh": [4, 6, 1], "energy_eV": -210366.14538684112, "stress_GPa": [[1.9174, 0.0083, -0.1148], [0.0083, -0.379, 0.297], [-0.1148, 0.297, -0.4918]], "total_site_moment_bohr_magnetons": 0.0, "start_made_by": "relaxation in the learned potential PET-MAD", "start_angstrom": {"symbols": ["Ti", "Ti", "Ti", "Ti", "Ti", "Ti", "Ti", "Ti", "Ti", "Ti", "Ti", "Ti", "Ti", "Ti", "Ti", "Ti", "Ti", "Ti", "Ti", "Ti", "Ti", "Ti", "Ti", "Ti", "Ti", "Ti", "Ti", "Ti", "Ti", "Ti", "Ti", "Ti", "Ti", "Ti", "Ti", "Ti", "Ti", "Ti", "Ti", "Ti", "Ti", "Ti", "Ti", "Ti", "Ti", "Ti", "Ti", "Ti", "Ti", "Ti", "Ti", "Ti", "Ti", "Ti", "Ti", "Ti", "Ti", "Ti", "Ti", "Ti", "Ti", "Ti", "Ti", "Ti", "Ti", "Ti", "Ti", "Ti", "Ti", "Ti", "Ti", "Ti", "Ti", "Ti", "Ti", "Ti", "Ti", "Ti", "Ti", "Ti", "Ti", "Ti", "Ti", "Ti"], "cell": [[8.8053, -0.0, 0.0], [-1.46755, 5.287906, 0.0], [-0.073378, 0.969449, 31.313173]], "positions": [[3.486124, 5.436102, 23.640529], [3.490704, 1.723911, 25.576501], [2.013436, 4.234139, 25.853377], [0.542851, 2.951038, 27.968863], [3.483304, 5.728514, 27.950425], [2.016021, 4.259084, 30.094539], [0.551189, 1.717879, 30.318815], [3.560421, 4.540173, 1.024664], [2.095589, 1.998968, 1.24894], [0.628306, 0.529538, 3.393053], [3.568759, 3.307015, 3.374616], [2.098174, 2.023913, 5.490102], [3.556006, 4.534141, 5.766978], [0.625486, 0.82195, 7.702949], [2.029194, 2.969499, 23.308551], [0.556047, 1.35005, 21.420337], [3.504996, 4.187497, 21.060325], [2.030999, 2.549173, 19.199311], [2.048123, 5.394744, 18.825165], [3.50841, 3.748591, 16.974285], [2.059592, 1.309107, 16.595718], [2.052018, 4.948945, 14.74776], [0.6032, 2.509461, 14.369194], [2.063487, 0.863308, 12.518314], [2.080611, 3.708879, 12.144168], [0.606614, 2.070555, 10.283154], [3.555563, 4.908002, 9.923141], [2.082416, 3.288553, 8.034928], [6.421224, 5.436102, 23.640529], [6.425804, 1.723911, 25.576501], [4.948536, 4.234139, 25.853377], [3.477951, 2.951038, 27.968863], [6.418404, 5.728514, 27.950425], [4.951121, 4.259084, 30.094539], [3.486289, 1.717879, 30.318815], [6.495521, 4.540173, 1.024664], [5.030689, 1.998968, 1.24894], [3.563406, 0.529538, 3.393053], [6.503859, 3.307015, 3.374616], [5.033274, 2.023913, 5.490102], [6.491106, 4.534141, 5.766978], [3.560586, 0.82195, 7.702949], [4.964294, 2.969499, 23.308551], [3.491147, 1.35005, 21.420337], [6.440096, 4.187497, 21.060325], [4.966099, 2.549173, 19.199311], [4.983223, 5.394744, 18.825165], [6.44351, 3.748591, 16.974285], [4.994692, 1.309107, 16.595718], [4.987118, 4.948945, 14.74776], [3.5383, 2.509461, 14.369194], [4.998587, 0.863308, 12.518314], [5.015711, 3.708879, 12.144168], [3.541714, 2.070555, 10.283154], [6.490663, 4.908002, 9.923141], [5.017516, 3.288553, 8.034928], [0.551024, 5.436102, 23.640529], [0.555604, 1.723911, 25.576501], [-0.921664, 4.234139, 25.853377], [6.413051, 2.951038, 27.968863], [0.548204, 5.728514, 27.950425], [-0.919079, 4.259084, 30.094539], [6.421389, 1.717879, 30.318815], [0.625321, 4.540173, 1.024664], [7.965789, 1.998968, 1.24894], [6.498506, 0.529538, 3.393053], [0.633659, 3.307015, 3.374616], [7.968374, 2.023913, 5.490102], [0.620906, 4.534141, 5.766978], [6.495686, 0.82195, 7.702949], [7.899394, 2.969499, 23.308551], [6.426247, 1.35005, 21.420337], [0.569896, 4.187497, 21.060325], [7.901199, 2.549173, 19.199311], [-0.886977, 5.394744, 18.825165], [0.57331, 3.748591, 16.974285], [7.929792, 1.309107, 16.595718], [-0.883082, 4.948945, 14.74776], [6.4734, 2.509461, 14.369194], [7.933687, 0.863308, 12.518314], [-0.854489, 3.708879, 12.144168], [6.476814, 2.070555, 10.283154], [0.620463, 4.908002, 9.923141], [-0.852684, 3.288553, 8.034928]]}, "relaxed_by_dft_angstrom": {"symbols": ["Ti", "Ti", "Ti", "Ti", "Ti", "Ti", "Ti", "Ti", "Ti", "Ti", "Ti", "Ti", "Ti", "Ti", "Ti", "Ti", "Ti", "Ti", "Ti", "Ti", "Ti", "Ti", "Ti", "Ti", "Ti", "Ti", "Ti", "Ti", "Ti", "Ti", "Ti", "Ti", "Ti", "Ti", "Ti", "Ti", "Ti", "Ti", "Ti", "Ti", "Ti", "Ti", "Ti", "Ti", "Ti", "Ti", "Ti", "Ti", "Ti", "Ti", "Ti", "Ti", "Ti", "Ti", "Ti", "Ti", "Ti", "Ti", "Ti", "Ti", "Ti", "Ti", "Ti", "Ti", "Ti", "Ti", "Ti", "Ti", "Ti", "Ti", "Ti", "Ti", "Ti", "Ti", "Ti", "Ti", "Ti", "Ti", "Ti", "Ti", "Ti", "Ti", "Ti", "Ti"], "cell": [[8.8053, 0.0, 0.0], [-1.46755, 5.287906, 0.0], [-0.073378, 0.969449, 31.313173]], "positions": [[3.495286, 5.414456, 23.63594], [3.494652, 1.707471, 25.536297], [2.023453, 4.215751, 25.852533], [0.554068, 2.956346, 27.962268], [3.489871, 5.748814, 27.931642], [2.02027, 4.261156, 30.074581], [0.552258, 1.728696, 30.354635], [3.559352, 4.529356, 0.988843], [2.09134, 1.996896, 1.268897], [0.621739, 0.509238, 3.411836], [3.557542, 3.301706, 3.381211], [2.088157, 2.042301, 5.490946], [3.552058, 4.550581, 5.807181], [0.616324, 0.843596, 7.707539], [2.031868, 2.946477, 23.2965], [0.565775, 1.336462, 21.414758], [3.506016, 4.17412, 21.056302], [2.039961, 2.541914, 19.194436], [2.046486, 5.387071, 18.822816], [3.515363, 3.746804, 16.9704], [2.055124, 1.305577, 16.597514], [2.056486, 4.952475, 14.745965], [0.596247, 2.511248, 14.373079], [2.065124, 0.870981, 12.520663], [2.071649, 3.716138, 12.149042], [0.605594, 2.083932, 10.287177], [3.545835, 4.92159, 9.92872], [2.079742, 3.311575, 8.046978], [6.430386, 5.414456, 23.63594], [6.429752, 1.707471, 25.536297], [4.958553, 4.215751, 25.852533], [3.489168, 2.956346, 27.962268], [6.424971, 5.748814, 27.931642], [4.95537, 4.261156, 30.074581], [3.487358, 1.728696, 30.354635], [6.494452, 4.529356, 0.988843], [5.02644, 1.996896, 1.268897], [3.556839, 0.509238, 3.411836], [6.492642, 3.301706, 3.381211], [5.023257, 2.042301, 5.490946], [6.487158, 4.550581, 5.807181], [3.551424, 0.843596, 7.707539], [4.966968, 2.946477, 23.2965], [3.500875, 1.336462, 21.414758], [6.441116, 4.17412, 21.056302], [4.975061, 2.541914, 19.194436], [4.981586, 5.387071, 18.822816], [6.450463, 3.746804, 16.9704], [4.990224, 1.305577, 16.597514], [4.991586, 4.952475, 14.745965], [3.531347, 2.511248, 14.373079], [5.000224, 0.870981, 12.520663], [5.006749, 3.716138, 12.149042], [3.540694, 2.083932, 10.287177], [6.480935, 4.92159, 9.92872], [5.014842, 3.311575, 8.046978], [0.560186, 5.414456, 23.63594], [0.559552, 1.707471, 25.536297], [-0.911647, 4.215751, 25.852533], [6.424268, 2.956346, 27.962268], [0.554771, 5.748814, 27.931642], [-0.91483, 4.261156, 30.074581], [6.422458, 1.728696, 30.354635], [0.624252, 4.529356, 0.988843], [7.96154, 1.996896, 1.268897], [6.491939, 0.509238, 3.411836], [0.622442, 3.301706, 3.381211], [7.958357, 2.042301, 5.490946], [0.616958, 4.550581, 5.807181], [6.486524, 0.843596, 7.707539], [7.902068, 2.946477, 23.2965], [6.435975, 1.336462, 21.414758], [0.570916, 4.17412, 21.056302], [7.910161, 2.541914, 19.194436], [-0.888614, 5.387071, 18.822816], [0.580263, 3.746804, 16.9704], [7.925324, 1.305577, 16.597514], [-0.878614, 4.952475, 14.745965], [6.466447, 2.511248, 14.373079], [7.935324, 0.870981, 12.520663], [-0.863451, 3.716138, 12.149042], [6.475794, 2.083932, 10.287177], [0.610735, 4.92159, 9.92872], [-0.855358, 3.311575, 8.046978]]}}, {"cell": "(10-11) twin boundary with one As", "site": "in place of one Ti, 0.1 Å from site 2, with like sites only 2.94 Å apart, 11 neighbours at 2.66–2.92 Å and the next at 4.05", "energy_from_the_grain_eV": -0.356, "k_mesh": [4, 6, 1], "energy_eV": -212728.44146276824, "stress_GPa": [[1.6994, -0.0472, -0.1034], [-0.0472, 0.1263, 0.2933], [-0.1034, 0.2933, 0.1695]], "total_site_moment_bohr_magnetons": 0.0, "start_made_by": "relaxation in the learned potential PET-MAD", "start_angstrom": {"symbols": ["Ti", "Ti", "Ti", "Ti", "Ti", "Ti", "Ti", "Ti", "Ti", "Ti", "Ti", "Ti", "Ti", "Ti", "Ti", "Ti", "Ti", "Ti", "Ti", "Ti", "Ti", "Ti", "Ti", "Ti", "Ti", "Ti", "Ti", "Ti", "Ti", "Ti", "Ti", "Ti", "Ti", "Ti", "Ti", "Ti", "Ti", "Ti", "Ti", "Ti", "Ti", "Ti", "Ti", "Ti", "Ti", "Ti", "Ti", "Ti", "Ti", "Ti", "Ti", "Ti", "Ti", "Ti", "Ti", "Ti", "Ti", "Ti", "Ti", "Ti", "Ti", "Ti", "Ti", "Ti", "Ti", "Ti", "As", "Ti", "Ti", "Ti", "Ti", "Ti", "Ti", "Ti", "Ti", "Ti", "Ti", "Ti", "Ti", "Ti", "Ti", "Ti", "Ti", "Ti"], "cell": [[8.8053, 0.0, 0.0], [-1.46755, 5.287906, 0.0], [-0.073378, 0.969449, 31.313173]], "positions": [[3.498861, 5.43843, 23.6492], [3.507398, 1.726204, 25.568126], [2.034897, 4.237078, 25.879752], [0.554613, 2.971048, 28.007578], [3.492761, 5.770364, 28.002096], [2.004073, 4.256994, 30.123788], [0.568223, 1.747736, 30.436646], [3.602003, 4.509495, 0.932648], [2.107574, 1.955523, 1.380393], [0.653653, 0.409666, 3.420268], [3.509115, 3.219284, 3.387905], [2.103232, 1.99934, 5.398174], [3.587745, 4.527649, 5.881937], [0.627133, 0.858669, 7.642692], [2.034038, 2.967493, 23.319647], [0.571299, 1.360302, 21.422921], [3.508771, 4.195012, 21.068351], [2.043668, 2.565745, 19.195069], [2.048091, 5.407626, 18.827561], [3.516635, 3.769275, 16.962448], [2.055468, 1.324608, 16.593584], [2.056628, 4.972564, 14.731106], [0.595491, 2.528778, 14.364524], [2.061553, 0.887712, 12.500669], [2.068295, 3.732616, 12.127277], [0.602123, 2.093663, 10.251354], [3.538331, 4.936877, 9.888777], [2.062101, 3.309491, 8.007427], [6.437397, 5.437966, 23.652439], [6.431059, 1.728937, 25.555338], [4.959865, 4.245783, 25.884187], [3.483762, 2.97119, 27.987526], [6.440163, 5.767614, 27.980824], [4.966756, 4.24432, 30.087668], [3.460589, 1.741508, 30.423008], [6.46631, 4.503104, 0.957152], [5.035383, 1.968141, 1.357822], [3.56393, 0.319406, 3.431603], [6.587628, 3.250063, 3.393736], [5.030919, 2.013017, 5.426764], [6.459202, 4.52077, 5.864605], [3.525015, 0.8526, 7.659256], [4.970136, 2.968421, 23.320547], [3.504745, 1.361272, 21.424336], [6.442746, 4.196014, 21.068669], [4.978418, 2.565396, 19.194184], [4.982674, 5.407966, 18.826836], [6.452243, 3.767567, 16.961742], [4.989647, 1.325333, 16.59189], [4.991985, 4.97112, 14.729546], [3.530311, 2.52979, 14.358564], [4.996815, 0.886626, 12.498448], [5.002886, 3.73605, 12.120775], [3.533456, 2.092417, 10.264659], [6.486009, 4.934657, 9.894881], [5.014449, 3.300625, 8.049527], [0.564262, 5.439856, 23.657989], [0.561116, 1.726728, 25.576971], [-0.909686, 4.238033, 25.871997], [6.436666, 2.974894, 27.972056], [0.5596, 5.764314, 27.958642], [-0.891882, 4.271687, 30.126704], [6.44734, 1.751778, 30.381762], [0.614856, 4.497689, 1.05449], [7.946425, 1.971424, 1.366421], [6.461997, 0.353608, 3.43311], [0.612635, 3.175939, 3.397373], [7.947699, 2.01264, 5.416873], [0.599166, 4.517333, 5.76163], [6.500094, 0.866107, 7.690975], [7.909233, 2.967696, 23.31506], [6.439123, 1.361464, 21.424221], [0.57467, 4.195728, 21.070928], [7.913048, 2.564874, 19.196584], [-0.887581, 5.407389, 18.826856], [0.582465, 3.76828, 16.965641], [7.924598, 1.324482, 16.593542], [-0.878554, 4.971646, 14.733641], [6.46503, 2.528406, 14.356234], [7.940239, 0.886147, 12.500089], [-0.861038, 3.730541, 12.131339], [6.481112, 2.092606, 10.277605], [0.607772, 4.935144, 9.902077], [-0.844183, 3.320501, 8.008709]]}, "relaxed_by_dft_angstrom": {"symbols": ["Ti", "Ti", "Ti", "Ti", "Ti", "Ti", "Ti", "Ti", "Ti", "Ti", "Ti", "Ti", "Ti", "Ti", "Ti", "Ti", "Ti", "Ti", "Ti", "Ti", "Ti", "Ti", "Ti", "Ti", "Ti", "Ti", "Ti", "Ti", "Ti", "Ti", "Ti", "Ti", "Ti", "Ti", "Ti", "Ti", "Ti", "Ti", "Ti", "Ti", "Ti", "Ti", "Ti", "Ti", "Ti", "Ti", "Ti", "Ti", "Ti", "Ti", "Ti", "Ti", "Ti", "Ti", "Ti", "Ti", "Ti", "Ti", "Ti", "Ti", "Ti", "Ti", "Ti", "Ti", "Ti", "Ti", "As", "Ti", "Ti", "Ti", "Ti", "Ti", "Ti", "Ti", "Ti", "Ti", "Ti", "Ti", "Ti", "Ti", "Ti", "Ti", "Ti", "Ti"], "cell": [[8.8053, 0.0, 0.0], [-1.46755, 5.287906, 0.0], [-0.073378, 0.969449, 31.313173]], "positions": [[3.499526, 5.426903, 23.651711], [3.505261, 1.721045, 25.564196], [2.036984, 4.227431, 25.877845], [0.561818, 2.959738, 28.010391], [3.484464, 5.758517, 28.001301], [1.998531, 4.253497, 30.140353], [0.568263, 1.719036, 30.409408], [3.606332, 4.494654, 0.932796], [2.111748, 1.947789, 1.380486], [0.624864, 0.445179, 3.416645], [3.547317, 3.260966, 3.378697], [2.110173, 2.008403, 5.384946], [3.590523, 4.529585, 5.866566], [0.624638, 0.859021, 7.66533], [2.035726, 2.956494, 23.31684], [0.572303, 1.348469, 21.423091], [3.513422, 4.185794, 21.068594], [2.045031, 2.557753, 19.198904], [2.049707, 5.40062, 18.831401], [3.518561, 3.764031, 16.966874], [2.056707, 1.320729, 16.596739], [2.056895, 4.971979, 14.734019], [0.593989, 2.526916, 14.368285], [2.061236, 0.892613, 12.504458], [2.063416, 3.733181, 12.13317], [0.597691, 2.098042, 10.258378], [3.534174, 4.943542, 9.88423], [2.056658, 3.323765, 7.997379], [6.442022, 5.427291, 23.656754], [6.432945, 1.719866, 25.556948], [4.96172, 4.229783, 25.894059], [3.483528, 2.961405, 27.992996], [6.438002, 5.758188, 27.981778], [4.963455, 4.244618, 30.089018], [3.462928, 1.721415, 30.394252], [6.450173, 4.496611, 0.964647], [5.031974, 1.959788, 1.321443], [3.558914, 0.405697, 3.439288], [6.573883, 3.250033, 3.382184], [5.037675, 2.02757, 5.441303], [6.44454, 4.539516, 5.841522], [3.521655, 0.848483, 7.665343], [4.973056, 2.960454, 23.324662], [3.509089, 1.35083, 21.428338], [6.445093, 4.185499, 21.070859], [4.981555, 2.556766, 19.196612], [4.986884, 5.400212, 18.830895], [6.452887, 3.763153, 16.96314], [4.990927, 1.320493, 16.596229], [4.991572, 4.970316, 14.731828], [3.530183, 2.528715, 14.363974], [4.990993, 0.888585, 12.494818], [4.999258, 3.735131, 12.125426], [3.527845, 2.104178, 10.256714], [6.476138, 4.936041, 9.900907], [5.007844, 3.308793, 8.038668], [0.564687, 5.42836, 23.660924], [0.564194, 1.723309, 25.573052], [-0.909566, 4.228321, 25.877278], [6.438283, 2.958891, 27.980653], [0.558192, 5.750891, 27.96323], [-0.892034, 4.259963, 30.132111], [6.434918, 1.738668, 30.363095], [0.618139, 4.531371, 1.085721], [7.96233, 1.962263, 1.33238], [6.485886, 0.398445, 3.423532], [0.630879, 3.20729, 3.394195], [7.958148, 2.028082, 5.438208], [0.590118, 4.55386, 5.732873], [6.492413, 0.867963, 7.706652], [7.912471, 2.956628, 23.316223], [6.440825, 1.351037, 21.42909], [0.578001, 4.185573, 21.072593], [7.915576, 2.557247, 19.198816], [-0.884987, 5.399561, 18.827852], [0.585409, 3.763675, 16.967489], [7.925523, 1.32108, 16.59544], [-0.878287, 4.968577, 14.736174], [6.461923, 2.526484, 14.357588], [7.938068, 0.890008, 12.50217], [-0.86341, 3.734168, 12.132701], [6.477572, 2.100003, 10.278743], [0.608186, 4.937357, 9.910134], [-0.851661, 3.339646, 8.011416]]}}, {"cell": "(10-11) twin boundary with one As", "site": "in place of one Ti, 0.0 Å from site 8, with like sites only 2.86 Å apart, 12 neighbours at 2.78–2.90 Å and the next at 4.18", "energy_from_the_grain_eV": -0.205, "k_mesh": [4, 6, 1], "energy_eV": -212728.29419749693, "stress_GPa": [[2.0717, -0.0753, -0.0644], [-0.0753, 0.3499, 0.3254], [-0.0644, 0.3254, 0.0879]], "total_site_moment_bohr_magnetons": 0.0, "start_made_by": "relaxation in the learned potential PET-MAD", "start_angstrom": {"symbols": ["Ti", "Ti", "Ti", "Ti", "Ti", "Ti", "Ti", "Ti", "Ti", "Ti", "Ti", "Ti", "Ti", "Ti", "Ti", "Ti", "Ti", "Ti", "Ti", "Ti", "Ti", "Ti", "Ti", "Ti", "Ti", "Ti", "Ti", "Ti", "Ti", "Ti", "Ti", "Ti", "Ti", "Ti", "Ti", "Ti", "Ti", "Ti", "Ti", "Ti", "Ti", "Ti", "Ti", "Ti", "Ti", "Ti", "Ti", "Ti", "Ti", "Ti", "Ti", "Ti", "Ti", "Ti", "Ti", "Ti", "Ti", "Ti", "Ti", "Ti", "Ti", "Ti", "Ti", "Ti", "Ti", "Ti", "Ti", "Ti", "Ti", "Ti", "Ti", "As", "Ti", "Ti", "Ti", "Ti", "Ti", "Ti", "Ti", "Ti", "Ti", "Ti", "Ti", "Ti"], "cell": [[8.8053, 0.0, 0.0], [-1.46755, 5.287906, 0.0], [-0.073378, 0.969449, 31.313173]], "positions": [[3.544253, 5.416849, 23.611642], [3.504171, 1.72737, 25.481643], [2.029225, 4.239447, 25.809922], [0.547663, 2.968968, 27.919057], [3.497801, 5.756037, 27.919112], [2.021146, 4.26162, 30.049237], [0.556699, 1.736404, 30.329498], [3.560694, 4.526602, 0.980202], [2.09322, 1.995954, 1.25721], [0.627454, 0.502433, 3.411422], [3.554062, 3.293732, 3.383333], [2.089477, 2.03167, 5.50382], [3.553476, 4.54071, 5.81378], [0.618005, 0.831067, 7.72754], [2.038139, 2.998684, 23.244665], [0.54586, 1.36504, 21.397983], [3.506902, 4.279909, 21.025992], [2.035368, 2.537507, 19.243368], [2.021251, 5.375641, 18.784972], [3.547478, 3.734128, 17.026908], [2.05388, 1.303564, 16.608994], [2.063501, 4.933219, 14.795174], [0.59001, 2.494004, 14.399484], [2.070095, 0.853369, 12.55892], [2.075708, 3.701002, 12.184236], [0.607948, 2.070943, 10.314722], [3.548343, 4.905939, 9.957915], [2.082115, 3.299942, 8.064175], [6.382505, 5.415382, 23.589255], [6.430575, 1.727234, 25.567476], [4.962465, 4.241779, 25.800311], [3.494485, 2.965634, 27.929654], [6.429371, 5.76561, 27.927816], [4.956062, 4.267514, 30.06245], [3.490716, 1.733044, 30.336155], [6.499494, 4.52716, 0.978872], [5.027035, 1.995736, 1.265306], [3.55987, 0.502214, 3.410397], [6.491305, 3.294968, 3.384191], [5.024231, 2.031278, 5.500743], [6.489054, 4.540689, 5.815951], [3.553054, 0.830094, 7.72768], [5.006675, 2.918159, 23.283873], [3.511582, 1.404893, 21.390998], [6.394037, 4.188869, 21.078857], [4.959977, 2.553145, 19.286367], [4.998587, 5.393806, 18.898163], [6.443107, 3.712479, 17.052928], [5.004387, 1.29258, 16.654936], [4.997351, 4.935409, 14.787813], [3.539396, 2.497109, 14.412031], [5.005979, 0.855281, 12.555688], [5.012143, 3.698191, 12.185914], [3.543385, 2.069686, 10.313016], [6.48153, 4.906437, 9.953962], [5.015569, 3.300161, 8.060628], [0.568172, 5.45332, 23.590332], [0.549489, 1.734058, 25.463884], [-0.916372, 4.242475, 25.795805], [6.424929, 2.981711, 27.951949], [0.55586, 5.765479, 27.898544], [-0.907191, 4.266684, 30.05984], [6.42345, 1.73786, 30.349971], [0.62685, 4.527502, 0.980051], [7.966649, 1.997075, 1.264253], [6.495995, 0.501646, 3.409602], [0.622099, 3.294425, 3.383083], [7.959425, 2.031558, 5.500964], [0.618531, 4.54086, 5.814708], [6.486582, 0.830648, 7.724862], [7.87808, 2.991928, 23.225759], [6.456943, 1.365888, 21.424371], [0.609518, 4.250449, 21.040829], [7.933592, 2.528652, 19.274124], [-0.868071, 5.361063, 18.818567], [0.565829, 3.718481, 16.989843], [7.923892, 1.273111, 16.657698], [-0.882216, 4.93401, 14.786485], [6.472269, 2.493912, 14.429026], [7.933056, 0.8566, 12.548392], [-0.867151, 3.69965, 12.18274], [6.477562, 2.071369, 10.306236], [0.611597, 4.906757, 9.957767], [-0.852762, 3.300393, 8.061927]]}, "relaxed_by_dft_angstrom": {"symbols": ["Ti", "Ti", "Ti", "Ti", "Ti", "Ti", "Ti", "Ti", "Ti", "Ti", "Ti", "Ti", "Ti", "Ti", "Ti", "Ti", "Ti", "Ti", "Ti", "Ti", "Ti", "Ti", "Ti", "Ti", "Ti", "Ti", "Ti", "Ti", "Ti", "Ti", "Ti", "Ti", "Ti", "Ti", "Ti", "Ti", "Ti", "Ti", "Ti", "Ti", "Ti", "Ti", "Ti", "Ti", "Ti", "Ti", "Ti", "Ti", "Ti", "Ti", "Ti", "Ti", "Ti", "Ti", "Ti", "Ti", "Ti", "Ti", "Ti", "Ti", "Ti", "Ti", "Ti", "Ti", "Ti", "Ti", "Ti", "Ti", "Ti", "Ti", "Ti", "As", "Ti", "Ti", "Ti", "Ti", "Ti", "Ti", "Ti", "Ti", "Ti", "Ti", "Ti", "Ti"], "cell": [[8.8053, 0.0, 0.0], [-1.46755, 5.287906, 0.0], [-0.073378, 0.969449, 31.313173]], "positions": [[3.549219, 5.269951, 23.544136], [3.529545, 1.710943, 25.445358], [2.031063, 4.224174, 25.833678], [0.542944, 2.955688, 27.93519], [3.494669, 5.71967, 27.963172], [2.007636, 4.252911, 30.052963], [0.546963, 1.721232, 30.339917], [3.55395, 4.522456, 0.974981], [2.084339, 1.997594, 1.257048], [0.61907, 0.510849, 3.415851], [3.549898, 3.303016, 3.377828], [2.079674, 2.048781, 5.503639], [3.548498, 4.554303, 5.811794], [0.616363, 0.850267, 7.728236], [1.944607, 2.92322, 23.27325], [0.510204, 1.207297, 21.339864], [3.501232, 4.357825, 20.871284], [2.020339, 2.547545, 19.239339], [1.939132, 5.400682, 18.841155], [3.540981, 3.783829, 17.084904], [2.11696, 1.314177, 16.609932], [2.066303, 4.939115, 14.779309], [0.579785, 2.519472, 14.37437], [2.082565, 0.86922, 12.559079], [2.090041, 3.717859, 12.171372], [0.603012, 2.093619, 10.318851], [3.547375, 4.927506, 9.960302], [2.078516, 3.321249, 8.067551], [6.379588, 5.504567, 23.613247], [6.375881, 1.635299, 25.60919], [4.961437, 4.186259, 25.848762], [3.485391, 2.917341, 27.922267], [6.444646, 5.728799, 27.895877], [4.962188, 4.247773, 30.057555], [3.475653, 1.725644, 30.338566], [6.492601, 4.522481, 0.989544], [5.019478, 1.991968, 1.262786], [3.550736, 0.512315, 3.419848], [6.485458, 3.303412, 3.387093], [5.019841, 2.048268, 5.499254], [6.482825, 4.556737, 5.822075], [3.547457, 0.848599, 7.717377], [5.142132, 2.840923, 23.402658], [3.562894, 1.539503, 21.450501], [6.241165, 4.130996, 21.157137], [4.992466, 2.464661, 19.239081], [5.140607, 5.386005, 18.907745], [6.442815, 3.734506, 16.994657], [4.99401, 1.319758, 16.601077], [5.016116, 4.935333, 14.77331], [3.533971, 2.520691, 14.441255], [5.000292, 0.880022, 12.562693], [4.996446, 3.718342, 12.17086], [3.542218, 2.085559, 10.300104], [6.482418, 4.927506, 9.939909], [5.007681, 3.319807, 8.062067], [0.594972, 5.424847, 23.61325], [0.579767, 1.680206, 25.532222], [-0.941275, 4.152688, 25.754335], [6.433206, 2.949266, 27.961149], [0.527298, 5.734084, 27.880536], [-0.913115, 4.253663, 30.07971], [6.42808, 1.719684, 30.353566], [0.623349, 4.528616, 0.98842], [7.959715, 1.993978, 1.268621], [6.485338, 0.51044, 3.4121], [0.618436, 3.302102, 3.383707], [7.950988, 2.047824, 5.49666], [0.610131, 4.555402, 5.816423], [6.474651, 0.849919, 7.724864], [7.926983, 3.047761, 23.103931], [6.451594, 1.35319, 21.430012], [0.732264, 4.224012, 21.08643], [7.917319, 2.629673, 19.335584], [-0.870539, 5.431744, 18.717377], [0.601284, 3.702262, 16.967674], [7.89382, 1.308862, 16.686227], [-0.880606, 4.968775, 14.807954], [6.50255, 2.510583, 14.398172], [7.93672, 0.867783, 12.531748], [-0.86592, 3.723508, 12.191436], [6.479631, 2.091261, 10.311716], [0.600611, 4.92836, 9.9545], [-0.856071, 3.315839, 8.058792]]}}, {"cell": "(10-11) twin boundary with one As", "site": "in place of one Ti, 0.0 Å from site 8, with like sites only 2.88 Å apart, 12 neighbours at 2.78–2.92 Å and the next at 4.17", "energy_from_the_grain_eV": -0.156, "k_mesh": [4, 6, 1], "energy_eV": -212728.24958326243, "stress_GPa": [[2.1416, -0.0807, -0.0388], [-0.0807, 0.3223, 0.3635], [-0.0388, 0.3635, -0.0313]], "total_site_moment_bohr_magnetons": 0.0, "start_made_by": "relaxation in the learned potential PET-MAD", "start_angstrom": {"symbols": ["Ti", "Ti", "Ti", "Ti", "Ti", "Ti", "Ti", "Ti", "Ti", "Ti", "Ti", "Ti", "Ti", "Ti", "Ti", "Ti", "Ti", "Ti", "Ti", "Ti", "Ti", "Ti", "Ti", "Ti", "Ti", "Ti", "Ti", "Ti", "Ti", "Ti", "Ti", "Ti", "Ti", "Ti", "Ti", "Ti", "Ti", "Ti", "Ti", "Ti", "Ti", "Ti", "Ti", "Ti", "Ti", "Ti", "Ti", "Ti", "Ti", "Ti", "Ti", "Ti", "Ti", "Ti", "Ti", "Ti", "Ti", "Ti", "Ti", "Ti", "Ti", "Ti", "Ti", "Ti", "Ti", "Ti", "Ti", "Ti", "Ti", "Ti", "As", "Ti", "Ti", "Ti", "Ti", "Ti", "Ti", "Ti", "Ti", "Ti", "Ti", "Ti", "Ti", "Ti"], "cell": [[8.8053, 0.0, 0.0], [-1.46755, 5.287906, 0.0], [-0.073378, 0.969449, 31.313173]], "positions": [[3.463121, 5.328255, 23.66139], [3.500096, 1.732482, 25.471431], [2.050085, 4.242143, 25.913996], [0.532672, 2.978185, 27.92253], [3.510131, 5.790165, 27.918675], [2.013303, 4.286584, 30.027882], [0.553386, 1.755035, 30.327128], [3.562637, 4.543623, 0.962333], [2.086148, 2.016542, 1.248265], [0.624055, 0.521161, 3.401109], [3.55286, 3.312822, 3.370614], [2.088039, 2.047288, 5.489142], [3.550855, 4.557725, 5.799615], [0.61626, 0.845237, 7.714518], [2.014767, 2.881307, 23.335768], [0.53024, 1.380808, 21.441862], [3.512201, 4.136745, 21.117124], [2.045948, 2.526612, 19.252587], [2.061382, 5.368746, 18.881285], [3.528289, 3.733366, 17.016725], [2.056685, 1.296766, 16.642105], [2.066836, 4.949574, 14.778093], [0.604542, 2.503968, 14.400368], [2.072412, 0.868358, 12.5385], [2.076174, 3.710754, 12.175257], [0.60938, 2.084212, 10.298343], [3.545345, 4.919507, 9.942644], [2.080947, 3.315354, 8.04687], [6.47224, 5.413248, 23.620226], [6.400333, 1.7274, 25.463033], [4.941464, 4.243672, 25.881582], [3.487755, 2.96077, 27.958548], [6.442136, 5.794911, 27.862247], [4.962066, 4.288685, 30.035341], [3.480384, 1.756939, 30.357793], [6.495172, 4.546402, 0.969761], [5.031285, 2.015815, 1.251172], [3.55891, 0.520175, 3.394], [6.489172, 3.312445, 3.373265], [5.021326, 2.048084, 5.488672], [6.487774, 4.557053, 5.803346], [3.551318, 0.845142, 7.71361], [5.012488, 2.91573, 23.332951], [3.502315, 1.293974, 21.479132], [6.50041, 4.183534, 21.10503], [4.995834, 2.527421, 19.268044], [4.989922, 5.36521, 18.891731], [6.454493, 3.739581, 16.99215], [5.003905, 1.293441, 16.65302], [4.992136, 4.946526, 14.767618], [3.536668, 2.501797, 14.412916], [5.002784, 0.869554, 12.534437], [5.006701, 3.710736, 12.169867], [3.542196, 2.08532, 10.293837], [6.480589, 4.920097, 9.94299], [5.015356, 3.315565, 8.047713], [0.560709, 5.313326, 23.663607], [0.580025, 1.696526, 25.451898], [-0.932539, 4.197731, 25.784797], [6.4348, 2.998931, 27.920487], [0.51906, 5.776895, 27.872355], [-0.916706, 4.289497, 30.054816], [6.427196, 1.758275, 30.327693], [0.619917, 4.545983, 0.971626], [7.960957, 2.014908, 1.253467], [6.493239, 0.519295, 3.400488], [0.618222, 3.313361, 3.374951], [7.957595, 2.047525, 5.490443], [0.617306, 4.557594, 5.802755], [6.485353, 0.84574, 7.712985], [7.882726, 2.937496, 23.29074], [6.471769, 1.314023, 21.484711], [0.537567, 4.179429, 21.070081], [7.916963, 2.515691, 19.168126], [-0.879504, 5.367451, 18.877372], [0.594189, 3.744919, 17.000295], [7.929458, 1.292334, 16.609624], [-0.868136, 4.945445, 14.767565], [6.46441, 2.501327, 14.399472], [7.939709, 0.867938, 12.539936], [-0.862142, 3.710941, 12.16779], [6.477983, 2.084561, 10.295912], [0.612597, 4.919069, 9.943631], [-0.854162, 3.315089, 8.050151]]}, "relaxed_by_dft_angstrom": {"symbols": ["Ti", "Ti", "Ti", "Ti", "Ti", "Ti", "Ti", "Ti", "Ti", "Ti", "Ti", "Ti", "Ti", "Ti", "Ti", "Ti", "Ti", "Ti", "Ti", "Ti", "Ti", "Ti", "Ti", "Ti", "Ti", "Ti", "Ti", "Ti", "Ti", "Ti", "Ti", "Ti", "Ti", "Ti", "Ti", "Ti", "Ti", "Ti", "Ti", "Ti", "Ti", "Ti", "Ti", "Ti", "Ti", "Ti", "Ti", "Ti", "Ti", "Ti", "Ti", "Ti", "Ti", "Ti", "Ti", "Ti", "Ti", "Ti", "Ti", "Ti", "Ti", "Ti", "Ti", "Ti", "Ti", "Ti", "Ti", "Ti", "Ti", "Ti", "As", "Ti", "Ti", "Ti", "Ti", "Ti", "Ti", "Ti", "Ti", "Ti", "Ti", "Ti", "Ti", "Ti"], "cell": [[8.8053, 0.0, 0.0], [-1.46755, 5.287906, 0.0], [-0.073378, 0.969449, 31.313173]], "positions": [[3.370346, 5.336185, 23.63151], [3.529493, 1.673708, 25.523892], [2.122097, 4.174616, 25.872151], [0.529863, 2.948868, 27.949162], [3.47181, 5.768258, 27.958], [1.987925, 4.276952, 30.04377], [0.562178, 1.721686, 30.326194], [3.560783, 4.528961, 0.963667], [2.070927, 2.016482, 1.253325], [0.615088, 0.524835, 3.40732], [3.548353, 3.318357, 3.370035], [2.080359, 2.061428, 5.486789], [3.542936, 4.571538, 5.800137], [0.608748, 0.867546, 7.712747], [2.006499, 2.746919, 23.29517], [0.428734, 1.415837, 21.340189], [3.503861, 4.139757, 21.089459], [2.029187, 2.53026, 19.280817], [2.062373, 5.358638, 18.851811], [3.565738, 3.756844, 17.018161], [2.072306, 1.330479, 16.649216], [2.06438, 4.970191, 14.779535], [0.610286, 2.518581, 14.379652], [2.07872, 0.89218, 12.522173], [2.081334, 3.739261, 12.173712], [0.610149, 2.108301, 10.302246], [3.540215, 4.945909, 9.939853], [2.079813, 3.335431, 8.0454], [6.614538, 5.426138, 23.546047], [6.453713, 1.614776, 25.417228], [4.935702, 4.163094, 25.970503], [3.448698, 2.936709, 27.983669], [6.444691, 5.731687, 27.940367], [4.945333, 4.255836, 30.03333], [3.456071, 1.742267, 30.368775], [6.486427, 4.522479, 0.958722], [5.023926, 2.003642, 1.249331], [3.549172, 0.525453, 3.399427], [6.483369, 3.316006, 3.367662], [5.013599, 2.065506, 5.486564], [6.483314, 4.570366, 5.801896], [3.548162, 0.866266, 7.710207], [5.04927, 3.002916, 23.370333], [3.592882, 1.328793, 21.450553], [6.521511, 4.072621, 21.085864], [4.982408, 2.547627, 19.217686], [5.023463, 5.413728, 18.920429], [6.448421, 3.760181, 17.006035], [5.02013, 1.296866, 16.641786], [4.999884, 4.971555, 14.741267], [3.537711, 2.522745, 14.408481], [5.011618, 0.894844, 12.534652], [5.008041, 3.731865, 12.156806], [3.537252, 2.109324, 10.291164], [6.480264, 4.946057, 9.939337], [5.011617, 3.336427, 8.050752], [0.580161, 5.215192, 23.807593], [0.552083, 1.745445, 25.48319], [-1.061902, 4.198013, 25.777597], [6.450943, 2.925151, 27.899507], [0.521844, 5.720559, 27.805682], [-0.904041, 4.247388, 30.073434], [6.41888, 1.741335, 30.33147], [0.606475, 4.541198, 0.994045], [7.957158, 1.994294, 1.264447], [6.481213, 0.521268, 3.408543], [0.612766, 3.316085, 3.379811], [7.950506, 2.062916, 5.485963], [0.61177, 4.570674, 5.809775], [6.479192, 0.864811, 7.705364], [7.904197, 2.919366, 23.288828], [6.441504, 1.234958, 21.57813], [0.541022, 4.273262, 21.140736], [7.984839, 2.579641, 19.137602], [-0.863871, 5.38992, 18.833613], [0.594432, 3.767855, 16.950587], [7.931388, 1.30384, 16.599428], [-0.848534, 4.970095, 14.765894], [6.472349, 2.531286, 14.403591], [7.933889, 0.893312, 12.535832], [-0.867515, 3.736472, 12.163778], [6.479678, 2.108388, 10.287201], [0.609883, 4.941541, 9.933252], [-0.861506, 3.335803, 8.048109]]}}, {"cell": "clean Σ7(0001) twist boundary", "k_mesh": [5, 5, 1], "energy_eV": -210364.32520815844, "stress_GPa": [[0.4088, 0.0046, 0.0438], [0.0046, 0.4026, -0.0083], [0.0438, -0.0083, -0.0734]], "total_site_moment_bohr_magnetons": 0.0, "start_made_by": "relaxation in the learned potential PET-MAD", "start_angstrom": {"symbols": ["Ti", "Ti", "Ti", "Ti", "Ti", "Ti", "Ti", "Ti", "Ti", "Ti", "Ti", "Ti", "Ti", "Ti", "Ti", "Ti", "Ti", "Ti", "Ti", "Ti", "Ti", "Ti", "Ti", "Ti", "Ti", "Ti", "Ti", "Ti", "Ti", "Ti", "Ti", "Ti", "Ti", "Ti", "Ti", "Ti", "Ti", "Ti", "Ti", "Ti", "Ti", "Ti", "Ti", "Ti", "Ti", "Ti", "Ti", "Ti", "Ti", "Ti", "Ti", "Ti", "Ti", "Ti", "Ti", "Ti", "Ti", "Ti", "Ti", "Ti", "Ti", "Ti", "Ti", "Ti", "Ti", "Ti", "Ti", "Ti", "Ti", "Ti", "Ti", "Ti", "Ti", "Ti", "Ti", "Ti", "Ti", "Ti", "Ti", "Ti", "Ti", "Ti", "Ti", "Ti"], "cell": [[7.33775, 2.541871, 0.0], [1.46755, 7.625613, 0.0], [-0.807153, 4.109358, 27.962689]], "positions": [[0.026623, 4.550749, 22.176398], [5.825414, 6.242931, 24.492771], [1.443164, 7.153359, 22.154396], [-0.039264, 6.23098, 24.472934], [2.839313, 9.519885, 22.172895], [1.373653, 8.772107, 24.494245], [2.772875, 4.527202, 22.146873], [2.87773, 11.276286, 24.491378], [4.385766, 6.988224, 22.151148], [2.867953, 6.221687, 24.470263], [5.801226, 9.612466, 22.259482], [4.328165, 8.735731, 24.47146], [7.204472, 12.22364, 22.175711], [5.783534, 11.327519, 24.471704], [-0.05712, 4.52746, 26.816563], [8.087363, 9.731562, 1.180415], [1.414667, 7.071048, 26.822029], [0.752149, 2.10999, 1.174958], [2.874695, 9.606024, 26.821847], [2.220345, 4.650887, 1.187647], [4.339095, 12.153985, 26.8162], [3.68633, 7.198532, 1.180938], [4.343913, 7.060491, 26.81604], [3.691148, 2.105037, 1.180778], [5.809898, 9.608135, 26.809331], [5.155548, 4.652999, 1.175131], [7.278094, 12.149033, 26.82202], [6.615577, 7.187975, 1.174949], [2.20483, 8.016091, 3.504207], [8.003621, 9.708273, 5.82058], [2.246709, 2.931503, 3.525274], [0.825771, 2.035382, 5.821267], [3.702078, 5.523291, 3.525518], [2.229017, 4.646557, 5.737496], [5.16229, 8.037336, 3.526715], [3.644477, 7.270799, 5.84583], [5.152513, 2.982736, 3.5056], [5.257368, 9.73182, 5.850105], [6.65659, 5.486916, 3.502733], [5.19093, 4.739137, 5.824083], [8.069507, 8.028043, 3.524044], [6.587079, 7.105664, 5.842582], [1.187914, 5.883676, 19.805427], [6.852117, 8.249996, 17.506863], [4.00826, 4.930708, 19.802612], [2.271343, 4.645324, 17.484077], [0.864103, 8.848567, 19.831449], [6.462654, 11.196822, 17.506618], [3.422934, 7.851151, 19.801925], [1.804136, 7.528878, 17.486944], [6.150036, 6.64869, 19.827175], [4.536603, 6.490963, 17.485551], [3.073543, 10.793614, 19.823926], [-0.062819, 2.831692, 17.508059], [5.809677, 9.610839, 19.71884], [4.107738, 9.386911, 17.505388], [1.18703, 5.976793, 15.156475], [6.843214, 8.282229, 12.840503], [3.912207, 4.888755, 15.156302], [2.230226, 4.648986, 12.827987], [8.110665, 11.428146, 15.162122], [6.428339, 11.178031, 12.840684], [3.492051, 7.798444, 15.161759], [1.814521, 7.558761, 12.834696], [6.215722, 6.700261, 15.162282], [4.538192, 6.460579, 12.835219], [1.601905, 3.080992, 15.156294], [-0.080422, 2.830876, 12.834856], [5.800017, 9.610037, 15.168991], [4.118037, 9.370268, 12.840676], [1.178126, 6.009026, 10.490115], [6.842329, 8.375347, 8.191551], [3.922505, 4.872112, 10.49159], [2.220566, 4.648183, 8.278138], [8.093062, 11.42733, 10.488919], [4.9567, 3.465408, 8.173052], [3.493641, 7.768059, 10.511427], [1.880207, 7.610332, 8.169803], [6.226108, 6.730145, 10.510034], [4.607309, 6.407872, 8.195053], [1.567589, 3.0622, 10.49036], [7.16614, 5.410455, 8.165529], [5.7589, 9.613698, 10.512901], [4.021983, 9.328314, 8.194366]]}, "relaxed_by_dft_angstrom": {"symbols": ["Ti", "Ti", "Ti", "Ti", "Ti", "Ti", "Ti", "Ti", "Ti", "Ti", "Ti", "Ti", "Ti", "Ti", "Ti", "Ti", "Ti", "Ti", "Ti", "Ti", "Ti", "Ti", "Ti", "Ti", "Ti", "Ti", "Ti", "Ti", "Ti", "Ti", "Ti", "Ti", "Ti", "Ti", "Ti", "Ti", "Ti", "Ti", "Ti", "Ti", "Ti", "Ti", "Ti", "Ti", "Ti", "Ti", "Ti", "Ti", "Ti", "Ti", "Ti", "Ti", "Ti", "Ti", "Ti", "Ti", "Ti", "Ti", "Ti", "Ti", "Ti", "Ti", "Ti", "Ti", "Ti", "Ti", "Ti", "Ti", "Ti", "Ti", "Ti", "Ti", "Ti", "Ti", "Ti", "Ti", "Ti", "Ti", "Ti", "Ti", "Ti", "Ti", "Ti", "Ti"], "cell": [[7.33775, 2.541871, 0.0], [1.46755, 7.625613, 0.0], [-0.807153, 4.109358, 27.962689]], "positions": [[0.007538, 4.531087, 22.194856], [5.830472, 6.239214, 24.503041], [1.451933, 7.139139, 22.212168], [-0.025719, 6.205534, 24.46635], [2.840224, 9.545436, 22.193443], [1.378052, 8.770845, 24.504069], [2.784829, 4.533236, 22.210653], [2.882158, 11.272352, 24.502992], [4.376082, 6.989799, 22.211891], [2.869798, 6.218972, 24.490351], [5.806058, 9.609981, 22.290383], [4.308313, 8.737464, 24.465899], [7.233891, 12.211301, 22.194242], [5.804477, 11.345759, 24.466899], [-0.050602, 4.526741, 26.825124], [8.080845, 9.732282, 1.171854], [1.408092, 7.073894, 26.839852], [0.749481, 2.105907, 1.159146], [2.868053, 9.599207, 26.83786], [2.221505, 4.652288, 1.194995], [4.342495, 12.149384, 26.834923], [3.684075, 7.195319, 1.170644], [4.346168, 7.063703, 26.826334], [3.687748, 2.109639, 1.162055], [5.808738, 9.606734, 26.801983], [5.16219, 4.659815, 1.159118], [7.280762, 12.153115, 26.837832], [6.622151, 7.185128, 1.157126], [2.199771, 8.019809, 3.493937], [8.022705, 9.727936, 5.802122], [2.225766, 2.913264, 3.530079], [0.796352, 2.047722, 5.802736], [3.72193, 5.521559, 3.531079], [2.224185, 4.649041, 5.706595], [5.160445, 8.040051, 3.506627], [3.654161, 7.269223, 5.785087], [5.148085, 2.986671, 3.493986], [5.245414, 9.725786, 5.786325], [6.652191, 5.488178, 3.492909], [5.190019, 4.713587, 5.803535], [8.055962, 8.053489, 3.530628], [6.578311, 7.119883, 5.78481], [1.196551, 5.907739, 19.784879], [6.871194, 8.244237, 17.512423], [3.976363, 4.930169, 19.78408], [2.26679, 4.645786, 17.474254], [0.855242, 8.858607, 19.767669], [6.449977, 11.221532, 17.511423], [3.433357, 7.825809, 19.783466], [1.798564, 7.526868, 17.47533], [6.159613, 6.646559, 19.766432], [4.530526, 6.489388, 17.475281], [3.060123, 10.783664, 19.766154], [-0.06554, 2.829856, 17.487971], [5.804268, 9.610326, 19.68794], [4.085717, 9.368309, 17.511972], [1.190667, 5.967999, 15.140462], [6.839576, 8.291023, 12.856516], [3.911244, 4.893536, 15.140491], [2.229669, 4.650717, 12.820639], [8.1058, 11.425136, 15.143399], [6.421177, 11.177827, 12.858508], [3.485732, 7.800195, 15.153199], [1.815423, 7.554941, 12.844989], [6.21482, 6.704081, 15.151989], [4.544511, 6.458828, 12.843779], [1.609066, 3.081195, 15.13847], [-0.075557, 2.833887, 12.853579], [5.800575, 9.608305, 15.176339], [4.118999, 9.365486, 12.856487], [1.159049, 6.014785, 10.484555], [6.833692, 8.351283, 8.212099], [3.944527, 4.890713, 10.485006], [2.225975, 4.648697, 8.309038], [8.095783, 11.429166, 10.509007], [4.970121, 3.475358, 8.230824], [3.499718, 7.769634, 10.521697], [1.87063, 7.612464, 8.230546], [6.23168, 6.732154, 10.521648], [4.596886, 6.433213, 8.213512], [1.580266, 3.03749, 10.485555], [7.175001, 5.400415, 8.229309], [5.763454, 9.613237, 10.522724], [4.05388, 9.328853, 8.212898]]}}, {"cell": "Σ7(0001) twist boundary with one As", "site": "in place of one Ti, 0.2 Å from site 3, with like sites only 2.95 Å apart, 12 neighbours at 2.74–2.96 Å and the next at 4.12", "energy_from_the_grain_eV": -0.331, "k_mesh": [5, 5, 1], "energy_eV": -212726.60710130382, "stress_GPa": [[0.8895, 0.0553, -0.3971], [0.0553, 0.9393, 0.0827], [-0.3971, 0.0827, 0.3027]], "total_site_moment_bohr_magnetons": 0.0, "start_made_by": "relaxation in the learned potential PET-MAD", "start_angstrom": {"symbols": ["Ti", "Ti", "Ti", "Ti", "Ti", "Ti", "Ti", "Ti", "Ti", "Ti", "Ti", "Ti", "Ti", "Ti", "Ti", "Ti", "Ti", "Ti", "Ti", "Ti", "Ti", "Ti", "Ti", "Ti", "Ti", "Ti", "Ti", "Ti", "Ti", "Ti", "Ti", "Ti", "Ti", "Ti", "Ti", "Ti", "Ti", "Ti", "Ti", "Ti", "Ti", "Ti", "Ti", "Ti", "Ti", "Ti", "Ti", "Ti", "As", "Ti", "Ti", "Ti", "Ti", "Ti", "Ti", "Ti", "Ti", "Ti", "Ti", "Ti", "Ti", "Ti", "Ti", "Ti", "Ti", "Ti", "Ti", "Ti", "Ti", "Ti", "Ti", "Ti", "Ti", "Ti", "Ti", "Ti", "Ti", "Ti", "Ti", "Ti", "Ti", "Ti", "Ti", "Ti"], "cell": [[7.33775, 2.541871, 0.0], [1.46755, 7.625613, 0.0], [-0.807153, 4.109358, 27.962689]], "positions": [[0.109609, 4.482258, 22.103234], [5.962964, 6.223002, 24.478173], [1.636401, 7.072991, 22.147729], [0.154397, 6.146401, 24.454609], [3.032711, 9.516317, 22.19806], [1.508687, 8.715069, 24.436069], [2.926162, 4.39426, 22.302808], [2.987571, 11.232571, 24.501213], [4.516297, 7.037091, 22.190281], [3.020056, 6.213207, 24.451223], [6.10046, 9.61367, 22.336212], [4.457549, 8.735779, 24.437071], [7.356869, 12.242048, 22.167041], [5.965829, 11.324987, 24.485198], [0.069518, 4.500991, 26.822491], [8.178046, 9.714545, 1.164462], [1.530545, 7.050582, 26.819458], [0.855168, 2.089021, 1.156166], [2.992324, 9.566553, 26.828185], [2.32716, 4.633615, 1.183926], [4.460818, 12.128395, 26.829768], [3.788476, 7.170217, 1.169608], [4.469007, 7.03706, 26.815532], [3.786957, 2.090034, 1.156064], [5.933697, 9.576426, 26.797323], [5.264696, 4.634329, 1.155377], [7.416145, 12.13281, 26.82522], [6.722936, 7.165795, 1.146465], [2.280362, 7.999556, 3.495261], [8.078311, 9.690248, 5.781563], [2.305395, 2.897652, 3.528481], [0.847376, 2.042853, 5.807521], [3.813719, 5.507438, 3.54089], [2.306158, 4.630616, 5.710724], [5.238301, 8.028538, 3.507285], [3.716724, 7.269022, 5.795825], [5.222098, 2.96369, 3.504282], [5.29743, 9.705626, 5.823697], [6.7264, 5.463572, 3.483592], [5.267193, 4.683611, 5.829097], [8.148277, 8.028025, 3.519817], [6.661379, 7.111023, 5.750977], [1.05145, 5.927333, 19.71198], [6.762445, 8.329637, 17.491711], [3.772526, 4.987272, 19.833486], [2.115426, 4.601527, 17.477021], [0.702338, 8.913216, 19.70727], [6.286561, 11.247272, 17.577069], [3.308692, 7.822265, 19.837775], [1.706955, 7.583556, 17.525171], [6.068767, 6.737084, 19.705446], [4.351319, 6.521702, 17.529732], [2.89486, 10.788897, 19.762366], [-0.246237, 2.896151, 17.463462], [5.645051, 9.600954, 19.773726], [3.946341, 9.340212, 17.574321], [1.088295, 5.996827, 15.154882], [6.743847, 8.317761, 12.873637], [3.808806, 4.929514, 15.174117], [2.127876, 4.668676, 12.84405], [7.971926, 11.431564, 15.168511], [6.320031, 11.202989, 12.887066], [3.365973, 7.829858, 15.22614], [1.717061, 7.577678, 12.86805], [6.079971, 6.749484, 15.162865], [4.441248, 6.487963, 12.871201], [1.484622, 3.086503, 15.158206], [-0.181886, 2.857337, 12.873413], [5.662363, 9.658201, 15.207771], [4.015093, 9.384832, 12.880849], [1.074525, 6.043774, 10.49411], [6.758182, 8.35875, 8.204661], [3.854572, 4.912647, 10.510178], [2.14904, 4.673579, 8.320873], [8.023393, 11.451339, 10.525599], [4.894705, 3.501931, 8.285677], [3.419383, 7.789788, 10.539534], [1.818937, 7.644743, 8.232807], [6.157175, 6.748436, 10.531799], [4.539386, 6.431067, 8.248061], [1.503753, 3.062877, 10.505932], [7.126045, 5.408139, 8.215934], [5.686257, 9.625488, 10.550209], [4.005653, 9.354294, 8.230337]]}, "relaxed_by_dft_angstrom": {"symbols": ["Ti", "Ti", "Ti", "Ti", "Ti", "Ti", "Ti", "Ti", "Ti", "Ti", "Ti", "Ti", "Ti", "Ti", "Ti", "Ti", "Ti", "Ti", "Ti", "Ti", "Ti", "Ti", "Ti", "Ti", "Ti", "Ti", "Ti", "Ti", "Ti", "Ti", "Ti", "Ti", "Ti", "Ti", "Ti", "Ti", "Ti", "Ti", "Ti", "Ti", "Ti", "Ti", "Ti", "Ti", "Ti", "Ti", "Ti", "Ti", "As", "Ti", "Ti", "Ti", "Ti", "Ti", "Ti", "Ti", "Ti", "Ti", "Ti", "Ti", "Ti", "Ti", "Ti", "Ti", "Ti", "Ti", "Ti", "Ti", "Ti", "Ti", "Ti", "Ti", "Ti", "Ti", "Ti", "Ti", "Ti", "Ti", "Ti", "Ti", "Ti", "Ti", "Ti", "Ti"], "cell": [[7.33775, 2.541871, 0.0], [1.46755, 7.625613, 0.0], [-0.807153, 4.109358, 27.962689]], "positions": [[0.144812, 4.486234, 22.064986], [5.967616, 6.22337, 24.475041], [1.636979, 7.069701, 22.155637], [0.161822, 6.134794, 24.468132], [3.029371, 9.520786, 22.194282], [1.511236, 8.709966, 24.444324], [2.964784, 4.394928, 22.329863], [2.975929, 11.222928, 24.507846], [4.553319, 7.035527, 22.17045], [3.03791, 6.232381, 24.453078], [6.117859, 9.605323, 22.313193], [4.472084, 8.734212, 24.432149], [7.339833, 12.248072, 22.175584], [5.981494, 11.29655, 24.502242], [0.069157, 4.495184, 26.827544], [8.182312, 9.712081, 1.168791], [1.533878, 7.046175, 26.822438], [0.861617, 2.083694, 1.162254], [3.000295, 9.559679, 26.827228], [2.329199, 4.630069, 1.182573], [4.459129, 12.126864, 26.830842], [3.794915, 7.166087, 1.167624], [4.477718, 7.034043, 26.814094], [3.791671, 2.086328, 1.158444], [5.945226, 9.566691, 26.806331], [5.268545, 4.628424, 1.158276], [7.428442, 12.132505, 26.822825], [6.726047, 7.163713, 1.146885], [2.28668, 8.000169, 3.498365], [8.092137, 9.698519, 5.792171], [2.312837, 2.901914, 3.527535], [0.858604, 2.043651, 5.802588], [3.811775, 5.502964, 3.535267], [2.306629, 4.63488, 5.713654], [5.238918, 8.031983, 3.513793], [3.726109, 7.264463, 5.786021], [5.229141, 2.962296, 3.507041], [5.304847, 9.711486, 5.818663], [6.730772, 5.465448, 3.484716], [5.265214, 4.690533, 5.827932], [8.149236, 8.02739, 3.523634], [6.663786, 7.116783, 5.760365], [1.030757, 5.942999, 19.702238], [6.731353, 8.357523, 17.467203], [3.746574, 4.981268, 19.869075], [2.114801, 4.606151, 17.47484], [0.698321, 8.927443, 19.748773], [6.276139, 11.252641, 17.564585], [3.289903, 7.850083, 19.883397], [1.711008, 7.605538, 17.527934], [6.014381, 6.765026, 19.705036], [4.310482, 6.503786, 17.533174], [2.885099, 10.746396, 19.753376], [-0.239567, 2.903502, 17.461945], [5.634645, 9.603213, 19.766874], [3.967257, 9.329847, 17.551748], [1.088439, 5.999842, 15.16292], [6.738339, 8.310516, 12.872251], [3.806093, 4.924748, 15.175229], [2.128264, 4.672448, 12.848645], [7.971796, 11.427895, 15.170151], [6.320731, 11.204809, 12.869037], [3.366986, 7.824647, 15.196836], [1.711232, 7.577893, 12.872446], [6.069106, 6.746991, 15.175114], [4.4411, 6.48807, 12.870832], [1.484055, 3.08339, 15.160136], [-0.182317, 2.858086, 12.873023], [5.659203, 9.665935, 15.190153], [4.01184, 9.387369, 12.875198], [1.072137, 6.0346, 10.497552], [6.757953, 8.360241, 8.20181], [3.848845, 4.907282, 10.505695], [2.144497, 4.670262, 8.316715], [8.026485, 11.457615, 10.517554], [4.891656, 3.506811, 8.270721], [3.415444, 7.789229, 10.533358], [1.803584, 7.637026, 8.248335], [6.152057, 6.744215, 10.524703], [4.523667, 6.435363, 8.243187], [1.499737, 3.066796, 10.50548], [7.117941, 5.411369, 8.212861], [5.686658, 9.623142, 10.546944], [3.996338, 9.353818, 8.233196]]}}, {"cell": "Σ7(0001) twist boundary with one As", "site": "in place of one Ti, 0.1 Å from site 6, with like sites only 2.92 Å apart, 12 neighbours at 2.73–2.97 Å and the next at 4.15", "energy_from_the_grain_eV": -0.18, "k_mesh": [5, 5, 1], "energy_eV": -212726.45339851658, "stress_GPa": [[0.7672, -0.0128, -0.0435], [-0.0128, 0.9778, 0.1861], [-0.0435, 0.1861, 0.4441]], "total_site_moment_bohr_magnetons": 0.0, "start_made_by": "relaxation in the learned potential PET-MAD", "start_angstrom": {"symbols": ["Ti", "Ti", "Ti", "Ti", "Ti", "Ti", "Ti", "As", "Ti", "Ti", "Ti", "Ti", "Ti", "Ti", "Ti", "Ti", "Ti", "Ti", "Ti", "Ti", "Ti", "Ti", "Ti", "Ti", "Ti", "Ti", "Ti", "Ti", "Ti", "Ti", "Ti", "Ti", "Ti", "Ti", "Ti", "Ti", "Ti", "Ti", "Ti", "Ti", "Ti", "Ti", "Ti", "Ti", "Ti", "Ti", "Ti", "Ti", "Ti", "Ti", "Ti", "Ti", "Ti", "Ti", "Ti", "Ti", "Ti", "Ti", "Ti", "Ti", "Ti", "Ti", "Ti", "Ti", "Ti", "Ti", "Ti", "Ti", "Ti", "Ti", "Ti", "Ti", "Ti", "Ti", "Ti", "Ti", "Ti", "Ti", "Ti", "Ti", "Ti", "Ti", "Ti", "Ti"], "cell": [[7.33775, 2.541871, 0.0], [1.46755, 7.625613, 0.0], [-0.807153, 4.109358, 27.962689]], "positions": [[0.037558, 4.368337, 22.205813], [5.849266, 6.118297, 24.496811], [1.539952, 7.119177, 22.200026], [0.072309, 6.141937, 24.476173], [2.94361, 9.51055, 22.263062], [1.386226, 8.740875, 24.507407], [2.808024, 4.424965, 22.312061], [2.899451, 11.227006, 24.516226], [4.415162, 6.921723, 22.189135], [2.90031, 6.222556, 24.499197], [5.938135, 9.458155, 22.275366], [4.419799, 8.692291, 24.480256], [7.181896, 12.100336, 22.218645], [5.828995, 11.206163, 24.490464], [0.002186, 4.434728, 26.784395], [8.107075, 9.711847, 1.155272], [1.459152, 7.075545, 26.857154], [0.792101, 2.051186, 1.154592], [2.919761, 9.58206, 26.792037], [2.247333, 4.624795, 1.184162], [4.331612, 12.091052, 26.793434], [3.707961, 7.148418, 1.108078], [4.38028, 7.011128, 26.801889], [3.731017, 2.051975, 1.150067], [5.892983, 9.499888, 26.833652], [5.166196, 4.605595, 1.14718], [7.249574, 12.08311, 26.862969], [6.628254, 7.133239, 1.15041], [2.220858, 7.982809, 3.479106], [8.040034, 9.692269, 5.786006], [2.248113, 2.87753, 3.523475], [0.802654, 2.022002, 5.805134], [3.742056, 5.488575, 3.519942], [2.242509, 4.612883, 5.698284], [5.173701, 8.003496, 3.495072], [3.664851, 7.238464, 5.762813], [5.164581, 2.948634, 3.491816], [5.263451, 9.691841, 5.800583], [6.671586, 5.44636, 3.486552], [5.207993, 4.688692, 5.801443], [8.073952, 8.015255, 3.517809], [6.598726, 7.099964, 5.773347], [1.125399, 5.947196, 19.797015], [6.826439, 8.337182, 17.515106], [3.916631, 5.028538, 19.832863], [2.222774, 4.70127, 17.512072], [0.846986, 8.950113, 19.790924], [6.41797, 11.312198, 17.532649], [3.407617, 7.897167, 19.821734], [1.759264, 7.591162, 17.500549], [6.125409, 6.774809, 19.721514], [4.481203, 6.552467, 17.47036], [3.009643, 10.851363, 19.891405], [-0.086446, 2.895196, 17.510917], [5.763889, 9.725082, 19.700296], [4.050503, 9.436976, 17.532371], [1.165728, 6.026765, 15.153199], [6.816701, 8.337895, 12.866211], [3.875704, 4.956617, 15.156544], [2.205103, 4.698841, 12.833332], [8.074769, 11.485809, 15.162104], [6.397666, 11.228127, 12.869841], [3.456893, 7.868423, 15.168862], [1.789584, 7.601571, 12.855213], [6.183782, 6.761832, 15.158936], [4.519593, 6.509454, 12.851811], [1.580602, 3.142509, 15.161531], [-0.099233, 2.88038, 12.866584], [5.768517, 9.67503, 15.186465], [4.093479, 9.414516, 12.866954], [1.140404, 6.055079, 10.487497], [6.81747, 8.369754, 8.205149], [3.92697, 4.929048, 10.488508], [2.21242, 4.684001, 8.308981], [8.081656, 11.464638, 10.51505], [4.956471, 3.496972, 8.247935], [3.480125, 7.806795, 10.523373], [1.863447, 7.643751, 8.217961], [6.214725, 6.767844, 10.525902], [4.592035, 6.458348, 8.213359], [1.565786, 3.08226, 10.494702], [7.174495, 5.421555, 8.233157], [5.747667, 9.647078, 10.532907], [4.041808, 9.363274, 8.225756]]}, "relaxed_by_dft_angstrom": {"symbols": ["Ti", "Ti", "Ti", "Ti", "Ti", "Ti", "Ti", "As", "Ti", "Ti", "Ti", "Ti", "Ti", "Ti", "Ti", "Ti", "Ti", "Ti", "Ti", "Ti", "Ti", "Ti", "Ti", "Ti", "Ti", "Ti", "Ti", "Ti", "Ti", "Ti", "Ti", "Ti", "Ti", "Ti", "Ti", "Ti", "Ti", "Ti", "Ti", "Ti", "Ti", "Ti", "Ti", "Ti", "Ti", "Ti", "Ti", "Ti", "Ti", "Ti", "Ti", "Ti", "Ti", "Ti", "Ti", "Ti", "Ti", "Ti", "Ti", "Ti", "Ti", "Ti", "Ti", "Ti", "Ti", "Ti", "Ti", "Ti", "Ti", "Ti", "Ti", "Ti", "Ti", "Ti", "Ti", "Ti", "Ti", "Ti", "Ti", "Ti", "Ti", "Ti", "Ti", "Ti"], "cell": [[7.33775, 2.541871, 0.0], [1.46755, 7.625613, 0.0], [-0.807153, 4.109358, 27.962689]], "positions": [[0.046439, 4.363556, 22.184421], [5.877502, 6.156578, 24.493061], [1.53855, 7.122213, 22.216135], [0.098731, 6.109849, 24.479861], [2.915762, 9.524017, 22.247749], [1.390905, 8.769093, 24.50543], [2.784352, 4.407153, 22.272077], [2.902525, 11.225254, 24.503415], [4.408562, 6.910131, 22.164622], [2.918206, 6.172871, 24.497157], [5.933894, 9.451442, 22.291918], [4.376974, 8.711601, 24.481804], [7.154981, 12.104385, 22.215608], [5.787173, 11.199192, 24.492976], [0.024682, 4.432591, 26.78938], [8.112561, 9.708153, 1.143284], [1.458672, 7.078752, 26.855699], [0.795196, 2.044669, 1.148919], [2.90204, 9.599621, 26.804483], [2.24834, 4.622122, 1.173425], [4.313506, 12.062958, 26.794445], [3.709764, 7.145621, 1.153077], [4.379563, 7.011205, 26.798599], [3.730417, 2.044837, 1.138111], [5.900048, 9.486254, 26.824932], [5.165135, 4.604488, 1.137289], [7.239801, 12.082741, 26.845786], [6.628397, 7.130357, 1.138045], [2.218305, 7.980943, 3.481664], [8.043013, 9.685771, 5.786981], [2.251694, 2.873392, 3.520329], [0.806786, 2.020428, 5.80521], [3.746719, 5.482139, 3.525117], [2.245127, 4.612893, 5.699327], [5.181716, 8.010831, 3.500656], [3.673681, 7.242392, 5.770496], [5.166855, 2.946957, 3.494643], [5.26586, 9.693834, 5.795482], [6.669807, 5.447298, 3.48132], [5.211892, 4.683247, 5.804518], [8.081796, 8.01526, 3.510162], [6.605658, 7.097656, 5.769863], [1.133658, 5.954761, 19.814295], [6.830616, 8.33702, 17.519055], [3.926777, 5.033379, 19.853304], [2.224243, 4.709524, 17.52032], [0.844771, 8.94453, 19.802036], [6.417879, 11.314044, 17.536484], [3.409887, 7.90046, 19.80291], [1.756725, 7.594073, 17.506657], [6.126547, 6.759349, 19.7349], [4.48469, 6.553912, 17.469694], [3.031095, 10.85141, 19.866998], [-0.071072, 2.886548, 17.519821], [5.770188, 9.716834, 19.715013], [4.064442, 9.445616, 17.537239], [1.169769, 6.027134, 15.160556], [6.81771, 8.337327, 12.867354], [3.873755, 4.950577, 15.161813], [2.204487, 4.702432, 12.839224], [8.073153, 11.483828, 15.164961], [6.398798, 11.230854, 12.870948], [3.454475, 7.870188, 15.169279], [1.78939, 7.603435, 12.858022], [6.185802, 6.759282, 15.16693], [4.521146, 6.513949, 12.855803], [1.582218, 3.142385, 15.16642], [-0.098876, 2.883363, 12.868807], [5.771216, 9.674944, 15.187597], [4.0935, 9.418415, 12.86945], [1.138904, 6.057047, 10.488958], [6.812133, 8.377372, 8.198409], [3.922606, 4.931842, 10.491332], [2.207697, 4.68919, 8.307429], [8.084356, 11.4684, 10.511114], [4.954572, 3.50985, 8.250247], [3.47633, 7.810903, 10.522729], [1.856662, 7.651589, 8.219018], [6.21155, 6.770858, 10.524177], [4.58283, 6.464089, 8.216036], [1.563369, 3.087074, 10.4969], [7.170029, 5.429966, 8.228517], [5.747226, 9.649309, 10.533014], [4.036049, 9.372786, 8.223671]]}}, {"cell": "Σ7(0001) twist boundary with one As", "site": "in place of one Ti, 0.0 Å from site 7, with like sites only 2.84 Å apart, 12 neighbours at 2.80–2.92 Å and the next at 4.16", "energy_from_the_grain_eV": -0.135, "k_mesh": [5, 5, 1], "energy_eV": -212726.4089698567, "stress_GPa": [[0.9088, 0.0214, 0.043], [0.0214, 0.8645, 0.0113], [0.043, 0.0113, 0.4055]], "total_site_moment_bohr_magnetons": 0.0, "start_made_by": "relaxation in the learned potential PET-MAD", "start_angstrom": {"symbols": ["Ti", "Ti", "Ti", "Ti", "Ti", "Ti", "Ti", "Ti", "Ti", "Ti", "Ti", "Ti", "Ti", "Ti", "Ti", "Ti", "As", "Ti", "Ti", "Ti", "Ti", "Ti", "Ti", "Ti", "Ti", "Ti", "Ti", "Ti", "Ti", "Ti", "Ti", "Ti", "Ti", "Ti", "Ti", "Ti", "Ti", "Ti", "Ti", "Ti", "Ti", "Ti", "Ti", "Ti", "Ti", "Ti", "Ti", "Ti", "Ti", "Ti", "Ti", "Ti", "Ti", "Ti", "Ti", "Ti", "Ti", "Ti", "Ti", "Ti", "Ti", "Ti", "Ti", "Ti", "Ti", "Ti", "Ti", "Ti", "Ti", "Ti", "Ti", "Ti", "Ti", "Ti", "Ti", "Ti", "Ti", "Ti", "Ti", "Ti", "Ti", "Ti", "Ti", "Ti"], "cell": [[7.33775, 2.541871, 0.0], [1.46755, 7.625613, 0.0], [-0.807153, 4.109358, 27.962689]], "positions": [[-0.019168, 4.56794, 22.240721], [5.823466, 6.258608, 24.542309], [1.423596, 7.141454, 22.312411], [-0.011837, 6.232647, 24.528831], [2.823765, 9.546868, 22.211582], [1.353427, 8.764101, 24.561196], [2.75622, 4.564568, 22.216759], [2.865502, 11.238501, 24.496592], [4.360831, 6.980491, 22.241482], [2.838944, 6.2843, 24.547868], [5.806887, 9.646778, 22.306014], [4.357951, 8.774049, 24.455906], [7.251329, 12.235952, 22.217511], [5.76243, 11.420062, 24.458216], [-0.024199, 4.513067, 26.835881], [8.063216, 9.749422, 1.152595], [1.386373, 7.100469, 26.84536], [0.772177, 2.130108, 1.118662], [2.892033, 9.585439, 26.841579], [2.193314, 4.634141, 1.149951], [4.283646, 12.163658, 26.838547], [3.654365, 7.151034, 1.193244], [4.349271, 7.140386, 26.830053], [3.64269, 2.162888, 1.113534], [5.802627, 9.682434, 26.809022], [5.2101, 4.690127, 1.185422], [7.21413, 12.16604, 26.844612], [6.562669, 7.249291, 1.182357], [2.170752, 8.042661, 3.4745], [8.0194, 9.733587, 5.793914], [2.211463, 2.927998, 3.465917], [0.796042, 2.053326, 5.783126], [3.706547, 5.513525, 3.52063], [2.21403, 4.64696, 5.689917], [5.1332, 8.061735, 3.495389], [3.641623, 7.265439, 5.77836], [5.133148, 2.972929, 3.477635], [5.231129, 9.733213, 5.767139], [6.653367, 5.507312, 3.484353], [5.18823, 4.714233, 5.798152], [8.061194, 8.070155, 3.515267], [6.563365, 7.127804, 5.783238], [1.238212, 5.897602, 19.832663], [6.900263, 8.21836, 17.533564], [4.007653, 4.899173, 19.793771], [2.28686, 4.631532, 17.487776], [0.88225, 8.838287, 19.799796], [6.471057, 11.197789, 17.522838], [3.463766, 7.807246, 19.786472], [1.818803, 7.507632, 17.499092], [6.189917, 6.611623, 19.798161], [4.554938, 6.472627, 17.491667], [3.095958, 10.757627, 19.761834], [-0.04884, 2.805248, 17.503987], [5.83818, 9.578484, 19.699472], [4.110592, 9.349515, 17.522559], [1.209956, 5.953646, 15.153586], [6.852693, 8.278014, 12.86346], [3.930648, 4.877853, 15.148998], [2.242152, 4.636959, 12.825943], [8.12541, 11.40953, 15.152212], [6.434035, 11.165522, 12.863785], [3.502542, 7.784917, 15.160361], [1.827961, 7.541307, 12.852544], [6.234623, 6.689495, 15.163237], [4.556772, 6.446433, 12.849499], [1.628739, 3.067551, 15.145229], [-0.062021, 2.819705, 12.85839], [5.821058, 9.59077, 15.184592], [4.131534, 9.352949, 12.860941], [1.169526, 6.003476, 10.486115], [6.841504, 8.342825, 8.216254], [3.951795, 4.882537, 10.484024], [2.232903, 4.640326, 8.300916], [8.104122, 11.419078, 10.508219], [4.974561, 3.465097, 8.225303], [3.509187, 7.762146, 10.521812], [1.873706, 7.601915, 8.233336], [6.240126, 6.72197, 10.524026], [4.603529, 6.426337, 8.205108], [1.589022, 3.028718, 10.481887], [7.177241, 5.393295, 8.221589], [5.771952, 9.603814, 10.522046], [4.058771, 9.31998, 8.202128]]}, "relaxed_by_dft_angstrom": {"symbols": ["Ti", "Ti", "Ti", "Ti", "Ti", "Ti", "Ti", "Ti", "Ti", "Ti", "Ti", "Ti", "Ti", "Ti", "Ti", "Ti", "As", "Ti", "Ti", "Ti", "Ti", "Ti", "Ti", "Ti", "Ti", "Ti", "Ti", "Ti", "Ti", "Ti", "Ti", "Ti", "Ti", "Ti", "Ti", "Ti", "Ti", "Ti", "Ti", "Ti", "Ti", "Ti", "Ti", "Ti", "Ti", "Ti", "Ti", "Ti", "Ti", "Ti", "Ti", "Ti", "Ti", "Ti", "Ti", "Ti", "Ti", "Ti", "Ti", "Ti", "Ti", "Ti", "Ti", "Ti", "Ti", "Ti", "Ti", "Ti", "Ti", "Ti", "Ti", "Ti", "Ti", "Ti", "Ti", "Ti", "Ti", "Ti", "Ti", "Ti", "Ti", "Ti", "Ti", "Ti"], "cell": [[7.33775, 2.541871, 0.0], [1.46755, 7.625613, 0.0], [-0.807153, 4.109358, 27.962689]], "positions": [[-0.006925, 4.55203, 22.222533], [5.83156, 6.244626, 24.541206], [1.454918, 7.160393, 22.218741], [0.021865, 6.213569, 24.501855], [2.838585, 9.536267, 22.232766], [1.342897, 8.720406, 24.538129], [2.761066, 4.559762, 22.251541], [2.848061, 11.213149, 24.50396], [4.381139, 6.983562, 22.249922], [2.829086, 6.297285, 24.523052], [5.822292, 9.648522, 22.312809], [4.387979, 8.767731, 24.465026], [7.2565, 12.225303, 22.219597], [5.750897, 11.416736, 24.47418], [-0.028606, 4.54372, 26.84731], [8.06583, 9.741097, 1.161264], [1.388508, 7.076009, 26.80881], [0.785952, 2.15603, 1.132514], [2.871068, 9.533454, 26.83287], [2.212072, 4.597428, 1.15884], [4.263409, 12.18674, 26.833247], [3.650402, 7.137082, 1.180634], [4.313067, 7.096471, 26.841358], [3.617335, 2.145501, 1.132391], [5.84703, 9.664192, 26.8064], [5.217195, 4.684005, 1.17029], [7.261068, 12.125572, 26.854582], [6.552406, 7.249152, 1.172837], [2.172724, 8.055025, 3.475808], [8.013735, 9.74057, 5.802236], [2.220714, 2.932316, 3.510389], [0.785048, 2.062826, 5.79024], [3.695809, 5.515504, 3.512546], [2.21068, 4.663885, 5.707821], [5.135907, 8.066869, 3.496426], [3.640044, 7.27828, 5.768906], [5.12488, 2.967624, 3.473434], [5.227593, 9.737741, 5.773599], [6.653235, 5.50791, 3.476767], [5.174686, 4.722172, 5.784317], [8.075007, 8.062811, 3.510387], [6.566357, 7.134838, 5.771499], [1.213457, 5.894937, 19.800092], [6.884099, 8.237973, 17.523924], [3.987855, 4.919865, 19.817912], [2.283987, 4.633725, 17.492773], [0.862579, 8.857554, 19.787049], [6.465782, 11.21296, 17.524851], [3.448979, 7.813696, 19.808569], [1.812283, 7.52119, 17.493757], [6.171783, 6.640204, 19.787033], [4.542283, 6.477226, 17.497098], [3.071232, 10.774919, 19.78963], [-0.048626, 2.823313, 17.508526], [5.828085, 9.604676, 19.708611], [4.101927, 9.357796, 17.532514], [1.206165, 5.958129, 15.152467], [6.853002, 8.278965, 12.861874], [3.926587, 4.883158, 15.151685], [2.24522, 4.638099, 12.828549], [8.121533, 11.414221, 15.15572], [6.437268, 11.166901, 12.862961], [3.501376, 7.788882, 15.167839], [1.831417, 7.545029, 12.852806], [6.228061, 6.693384, 15.163637], [4.557793, 6.448202, 12.850122], [1.623915, 3.070698, 15.149884], [-0.062063, 2.82413, 12.859626], [5.815256, 9.599348, 15.185875], [4.134113, 9.354068, 12.863287], [1.175282, 6.001725, 10.489976], [6.852767, 8.340041, 8.211732], [3.958367, 4.880269, 10.485681], [2.240401, 4.635433, 8.3068], [8.107739, 11.41777, 10.504542], [4.98504, 3.468249, 8.218571], [3.514248, 7.75882, 10.522468], [1.878574, 7.597092, 8.232987], [6.242856, 6.720469, 10.519296], [4.605441, 6.426183, 8.199729], [1.591421, 3.027034, 10.486886], [7.186477, 5.389024, 8.227018], [5.778432, 9.6059, 10.518759], [4.067433, 9.319188, 8.208793]]}}], "run_times": ["r²SCAN lattice constants in the DFT code (2 atoms): 86 s on 16 vCPUs (Intel Xeon).", "r²SCAN equation of state in the DFT code (2 atoms): 23 s on 16 vCPUs (Intel Xeon).", "vibrations with the learned potential PET-MAD (96 atoms): 45 s on 16 vCPUs (AMD EPYC).", "search for sites, and vibrations, with the learned potential PET-MAD, 4 runs (84 to 112 atoms): 63 to 569 s each on 16 vCPUs (AMD EPYC, Intel Xeon).", "r²SCAN relaxation, 15 runs (84 to 113 atoms): 31 to 1,718 s each on 16 vCPUs (AMD EPYC, Intel Xeon).", "search for the boundary's structure with the learned potential PET-MAD, 3 runs (84 to 112 atoms): 113 to 236 s each on 16 vCPUs (AMD EPYC, Intel Xeon)."]}